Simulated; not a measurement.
{"material": "Bi in Ta at 700 K", "family": "solutes at the grain boundaries of liners, plugs and other chip metals", "design": {"metal": "Ta", "solute": "Bi", "kelvin": 700}, "subject": "A solute's segregation to high-angle grain boundaries of a metal", "method": "The DFT code: r²SCAN with PAW at 420 eV and Gaussian smearing of 0.2 eV, extrapolated to none, with spin where the host is Co, and a starting spin on solutes that may keep one. One solute lies in a crystal of 96 to 128 atoms, or at one of three high-angle boundaries in a periodic bicrystal of 80 to 112. The learned potential PET-OMat (or PET-MAD, for Ti, and for O and F in Co, Mo and W) picks up to four sites at each, and DFT relaxes them. The boundaries' widths, the harmonic vibrations and the thermal expansion come from such a potential. White and Coghlan's isotherm combines the sites. Each energy is corrected, from DFT's stress, for the strain that the cell would release if the grain could swell or the boundary widen. The boundary's stiffness is the potential's.", "check_against_measurements": {"summary": "No usable free energy of one solute was found measured in any of these metals, so the checks are on others. On fourteen pairs in Cu, Ni, Al, Pt and Nb, the change between two solutes was 0.28 eV off, against 0.46 for predicting no change, and on ten in Fe it was 0.55 against 0.35, mostly since P and S were 1.1 and 0.7 eV too strong, with nearly every large change in the right direction. The measured values were about 0.6 of ours, so the error grows with the strength. Four pairs in hcp metals were checked, which is too few for a verdict. Ca and Y in Mg (−0.37 and −0.25 eV) were near the −0.32 and −0.27 that we derived from single boundaries' profiles (Mouhib 2024, whose own value from the peak is about −0.16, and Robson 2016). Co and Cr in Zr were too strong by 1.2 and 0.5 eV, against tracer diffusion's −0.07 and 0 (Corvalán Moya 2007), and the cause is unchecked. In an as-grown Ru film, which needn't be at equilibrium, one impurity that segregates in our calculation wasn't enriched at the boundaries (Wang and co-workers). Nothing checks the deepest site or the added volume, and the clean boundaries' energies, which the reports print, failed a check against hot metals, by threefold in W and Mo.", "properties": {"free energy of segregation to the boundaries": {"bar": "unchecked", "least_change_taken_as_resolved": "0.7 eV"}}, "failed": {"a clean boundary's energy": "an error in a change of 0.60 in the logarithm, against a bar of 0.30 and 0.50 for predicting no change"}}, "limits": "Three ordered boundaries stand for a polycrystal's. The sites fill independently, so solutes neither attract nor repel one another, beyond their own images 5 to 10 Å away. Whether the solute would dissolve or precipitate isn't tested. A site is set aside if the boundary rebuilds around it and stays so without the solute. In the small cell one grain can slide about 1 Å towards a solute. Such sites are kept, and their number is rough. A solute with no preference comes out near −0.05 eV, since the sites that are counted can make several monolayers. The boundaries in Ti, hcp Co and Au include twins or other boundaries of low energy, since some that are more general rebuild in the potential. r²SCAN in the DFT code gives hcp Co a fault of −75 mJ/m², against a measured 27 (Korner 1983), and magnetises Pd, which is held nonmagnetic here. The causes are unchecked. A solute with spin starts from one state in each cell, and no lower one is sought. In test cells of non-magnetic metals, of which only Cu's had a grain boundary, other starts lowered none by more than 0.13 eV, except Co in Au (0.7 eV). At the twist boundaries of Ti and hcp Co, the k-mesh lacks some of the cell's symmetry along its long axis, which the DFT code may warn of. The effect wasn't measured.", "values": [{"property": "volume that one dissolved atom adds", "value": 5.975, "unit": "Å³"}, {"property": "free energy of segregation to the boundaries", "value": -0.686, "unit": "eV"}, {"property": "segregation energy at the deepest site that was calculated", "value": -0.472, "unit": "eV"}], "free_energy_of_segregation_eV_by_kelvin": {"400": -0.58, "500": -0.614, "600": -0.649, "700": -0.686, "800": -0.725, "900": -0.765}, "report": "Ta is bcc here, with a = 3.305 Å and a bulk modulus of 202 GPa.\nIn the grain, Bi (in place of one Ta, 14 neighbours at 2.98–3.33 Å and the next at 4.68) changes the volume by +5.98 Å³, or +33% of one Ta atom's. The learned potential PET-OMat relaxed that cell, and r²SCAN relaxed it further.\nThe energy to move one Bi from the grain to each site, without vibrations, so that a negative one attracts it. The learned potential PET-OMat picked and first relaxed these sites, and r²SCAN in the DFT code relaxed them further wherever its forces asked for that. A site's number names a place in that clean boundary, and is the same for every solute in this metal. Its count can take in other sites that are nearly alike.\n  Σ11(332) tilt, clean 1.24 J/m² at 0 K:\n    -0.13 eV, counted as 7.8 sites/nm² (in place of one Ta, with the grains slid, 12 neighbours at 2.76–3.19 Å and the next at 4.42)\n    +0.06 eV, counted as 15.6 sites/nm² (in place of one Ta, with the grains slid, 14 neighbours at 2.93–3.54 Å and the next at 4.16)\n    +0.12 eV, counted as 7.8 sites/nm² (in place of one Ta, 0.0 Å from site 8, 14 neighbours at 2.94–3.36 Å and the next at 4.59)\n  Σ5(310) tilt, clean 1.55 J/m² at 0 K:\n    -0.47 eV, counted as 11.6 sites/nm² (in place of one Ta, 0.1 Å from site 2, 13 neighbours at 2.82–3.79 Å and the next at 4.43)\n    -0.31 eV, counted as 11.6 sites/nm² (in place of one Ta, 0.3 Å from site 1, with like sites only 2.94 Å apart, 10 neighbours at 2.80–3.31 Å and the next at 3.52)\n    -0.13 eV, counted as 11.6 sites/nm² (in place of one Ta, 0.1 Å from site 3, 14 neighbours at 2.91–3.92 Å and the next at 4.51)\n  Σ5(210) tilt, clean 1.50 J/m² at 0 K:\n    -0.44 eV, counted as 4.1 sites/nm² (in place of one Ta, 0.0 Å from site 3, with like sites only 2.63 Å apart, 12 neighbours at 2.78–3.37 Å and the next at 4.24)\n    -0.40 eV, counted as 4.1 sites/nm² (in place of one Ta, 0.1 Å from site 3, with like sites only 2.63 Å apart, 12 neighbours at 2.77–3.36 Å and the next at 4.24)\n    -0.25 eV, counted as 4.1 sites/nm² (in place of one Ta, 0.0 Å from site 2, 12 neighbours at 2.83–3.28 Å and the next at 4.46)\nTo the three boundaries together, at 700 K and a quarter of a monolayer, the free energy of segregation is -0.69 eV. It would be -0.40 without the vibrations and thermal expansion, which are the learned potential's, on the structures that it relaxed.", "cells": [{"cell": "clean grain", "k_mesh": [4, 4, 4], "energy_eV": -1272872.4726593425, "stress_GPa": [[-0.051, 0.0, -0.0], [0.0, -0.051, 0.0], [-0.0, 0.0, -0.051]], "total_site_moment_bohr_magnetons": 0.0, "start_made_by": "the ideal lattice", "start_angstrom": {"symbols": ["Ta", "Ta", "Ta", "Ta", "Ta", "Ta", "Ta", "Ta", "Ta", "Ta", "Ta", "Ta", "Ta", "Ta", "Ta", "Ta", "Ta", "Ta", "Ta", "Ta", "Ta", "Ta", "Ta", "Ta", "Ta", "Ta", "Ta", "Ta", "Ta", "Ta", "Ta", "Ta", "Ta", "Ta", "Ta", "Ta", "Ta", "Ta", "Ta", "Ta", "Ta", "Ta", "Ta", "Ta", "Ta", "Ta", "Ta", "Ta", "Ta", "Ta", "Ta", "Ta", "Ta", "Ta", "Ta", "Ta", "Ta", "Ta", "Ta", "Ta", "Ta", "Ta", "Ta", "Ta", "Ta", "Ta", "Ta", "Ta", "Ta", "Ta", "Ta", "Ta", "Ta", "Ta", "Ta", "Ta", "Ta", "Ta", "Ta", "Ta", "Ta", "Ta", "Ta", "Ta", "Ta", "Ta", "Ta", "Ta", "Ta", "Ta", "Ta", "Ta", "Ta", "Ta", "Ta", "Ta", "Ta", "Ta", "Ta", "Ta", "Ta", "Ta", "Ta", "Ta", "Ta", "Ta", "Ta", "Ta", "Ta", "Ta", "Ta", "Ta", "Ta", "Ta", "Ta", "Ta", "Ta", "Ta", "Ta", "Ta", "Ta", "Ta", "Ta", "Ta", "Ta", "Ta", "Ta", "Ta"], "cell": [[13.2208, 0.0, 0.0], [0.0, 13.2208, 0.0], [0.0, 0.0, 13.2208]], "positions": [[0.0, 0.0, 0.0], [1.6526, 1.6526, 1.6526], [0.0, 0.0, 3.3052], [1.6526, 1.6526, 4.9578], [0.0, 0.0, 6.6104], [1.6526, 1.6526, 8.263], [0.0, 0.0, 9.9156], [1.6526, 1.6526, 11.5682], [0.0, 3.3052, 0.0], [1.6526, 4.9578, 1.6526], [0.0, 3.3052, 3.3052], [1.6526, 4.9578, 4.9578], [0.0, 3.3052, 6.6104], [1.6526, 4.9578, 8.263], [0.0, 3.3052, 9.9156], [1.6526, 4.9578, 11.5682], [0.0, 6.6104, 0.0], [1.6526, 8.263, 1.6526], [0.0, 6.6104, 3.3052], [1.6526, 8.263, 4.9578], [0.0, 6.6104, 6.6104], [1.6526, 8.263, 8.263], [0.0, 6.6104, 9.9156], [1.6526, 8.263, 11.5682], [0.0, 9.9156, 0.0], [1.6526, 11.5682, 1.6526], [0.0, 9.9156, 3.3052], [1.6526, 11.5682, 4.9578], [0.0, 9.9156, 6.6104], [1.6526, 11.5682, 8.263], [0.0, 9.9156, 9.9156], [1.6526, 11.5682, 11.5682], [3.3052, 0.0, 0.0], [4.9578, 1.6526, 1.6526], [3.3052, 0.0, 3.3052], [4.9578, 1.6526, 4.9578], [3.3052, 0.0, 6.6104], [4.9578, 1.6526, 8.263], [3.3052, 0.0, 9.9156], [4.9578, 1.6526, 11.5682], [3.3052, 3.3052, 0.0], [4.9578, 4.9578, 1.6526], [3.3052, 3.3052, 3.3052], [4.9578, 4.9578, 4.9578], [3.3052, 3.3052, 6.6104], [4.9578, 4.9578, 8.263], [3.3052, 3.3052, 9.9156], [4.9578, 4.9578, 11.5682], [3.3052, 6.6104, 0.0], [4.9578, 8.263, 1.6526], [3.3052, 6.6104, 3.3052], [4.9578, 8.263, 4.9578], [3.3052, 6.6104, 6.6104], [4.9578, 8.263, 8.263], [3.3052, 6.6104, 9.9156], [4.9578, 8.263, 11.5682], [3.3052, 9.9156, 0.0], [4.9578, 11.5682, 1.6526], [3.3052, 9.9156, 3.3052], [4.9578, 11.5682, 4.9578], [3.3052, 9.9156, 6.6104], [4.9578, 11.5682, 8.263], [3.3052, 9.9156, 9.9156], [4.9578, 11.5682, 11.5682], [6.6104, 0.0, 0.0], [8.263, 1.6526, 1.6526], [6.6104, 0.0, 3.3052], [8.263, 1.6526, 4.9578], [6.6104, 0.0, 6.6104], [8.263, 1.6526, 8.263], [6.6104, 0.0, 9.9156], [8.263, 1.6526, 11.5682], [6.6104, 3.3052, 0.0], [8.263, 4.9578, 1.6526], [6.6104, 3.3052, 3.3052], [8.263, 4.9578, 4.9578], [6.6104, 3.3052, 6.6104], [8.263, 4.9578, 8.263], [6.6104, 3.3052, 9.9156], [8.263, 4.9578, 11.5682], [6.6104, 6.6104, 0.0], [8.263, 8.263, 1.6526], [6.6104, 6.6104, 3.3052], [8.263, 8.263, 4.9578], [6.6104, 6.6104, 6.6104], [8.263, 8.263, 8.263], [6.6104, 6.6104, 9.9156], [8.263, 8.263, 11.5682], [6.6104, 9.9156, 0.0], [8.263, 11.5682, 1.6526], [6.6104, 9.9156, 3.3052], [8.263, 11.5682, 4.9578], [6.6104, 9.9156, 6.6104], [8.263, 11.5682, 8.263], [6.6104, 9.9156, 9.9156], [8.263, 11.5682, 11.5682], [9.9156, 0.0, 0.0], [11.5682, 1.6526, 1.6526], [9.9156, 0.0, 3.3052], [11.5682, 1.6526, 4.9578], [9.9156, 0.0, 6.6104], [11.5682, 1.6526, 8.263], [9.9156, 0.0, 9.9156], [11.5682, 1.6526, 11.5682], [9.9156, 3.3052, 0.0], [11.5682, 4.9578, 1.6526], [9.9156, 3.3052, 3.3052], [11.5682, 4.9578, 4.9578], [9.9156, 3.3052, 6.6104], [11.5682, 4.9578, 8.263], [9.9156, 3.3052, 9.9156], [11.5682, 4.9578, 11.5682], [9.9156, 6.6104, 0.0], [11.5682, 8.263, 1.6526], [9.9156, 6.6104, 3.3052], [11.5682, 8.263, 4.9578], [9.9156, 6.6104, 6.6104], [11.5682, 8.263, 8.263], [9.9156, 6.6104, 9.9156], [11.5682, 8.263, 11.5682], [9.9156, 9.9156, 0.0], [11.5682, 11.5682, 1.6526], [9.9156, 9.9156, 3.3052], [11.5682, 11.5682, 4.9578], [9.9156, 9.9156, 6.6104], [11.5682, 11.5682, 8.263], [9.9156, 9.9156, 9.9156], [11.5682, 11.5682, 11.5682]]}, "relaxed_by_dft_angstrom": {"symbols": ["Ta", "Ta", "Ta", "Ta", "Ta", "Ta", "Ta", "Ta", "Ta", "Ta", "Ta", "Ta", "Ta", "Ta", "Ta", "Ta", "Ta", "Ta", "Ta", "Ta", "Ta", "Ta", "Ta", "Ta", "Ta", "Ta", "Ta", "Ta", "Ta", "Ta", "Ta", "Ta", "Ta", "Ta", "Ta", "Ta", "Ta", "Ta", "Ta", "Ta", "Ta", "Ta", "Ta", "Ta", "Ta", "Ta", "Ta", "Ta", "Ta", "Ta", "Ta", "Ta", "Ta", "Ta", "Ta", "Ta", "Ta", "Ta", "Ta", "Ta", "Ta", "Ta", "Ta", "Ta", "Ta", "Ta", "Ta", "Ta", "Ta", "Ta", "Ta", "Ta", "Ta", "Ta", "Ta", "Ta", "Ta", "Ta", "Ta", "Ta", "Ta", "Ta", "Ta", "Ta", "Ta", "Ta", "Ta", "Ta", "Ta", "Ta", "Ta", "Ta", "Ta", "Ta", "Ta", "Ta", "Ta", "Ta", "Ta", "Ta", "Ta", "Ta", "Ta", "Ta", "Ta", "Ta", "Ta", "Ta", "Ta", "Ta", "Ta", "Ta", "Ta", "Ta", "Ta", "Ta", "Ta", "Ta", "Ta", "Ta", "Ta", "Ta", "Ta", "Ta", "Ta", "Ta", "Ta", "Ta"], "cell": [[13.2208, 0.0, 0.0], [0.0, 13.2208, 0.0], [0.0, 0.0, 13.2208]], "positions": [[-0.0, -0.0, -0.0], [1.6526, 1.6526, 1.6526], [-0.0, -0.0, 3.3052], [1.6526, 1.6526, 4.9578], [-0.0, -0.0, 6.6104], [1.6526, 1.6526, 8.263], [-0.0, -0.0, 9.9156], [1.6526, 1.6526, 11.5682], [-0.0, 3.3052, -0.0], [1.6526, 4.9578, 1.6526], [-0.0, 3.3052, 3.3052], [1.6526, 4.9578, 4.9578], [-0.0, 3.3052, 6.6104], [1.6526, 4.9578, 8.263], [-0.0, 3.3052, 9.9156], [1.6526, 4.9578, 11.5682], [-0.0, 6.6104, -0.0], [1.6526, 8.263, 1.6526], [-0.0, 6.6104, 3.3052], [1.6526, 8.263, 4.9578], [-0.0, 6.6104, 6.6104], [1.6526, 8.263, 8.263], [-0.0, 6.6104, 9.9156], [1.6526, 8.263, 11.5682], [-0.0, 9.9156, -0.0], [1.6526, 11.5682, 1.6526], [-0.0, 9.9156, 3.3052], [1.6526, 11.5682, 4.9578], [-0.0, 9.9156, 6.6104], [1.6526, 11.5682, 8.263], [-0.0, 9.9156, 9.9156], [1.6526, 11.5682, 11.5682], [3.3052, -0.0, -0.0], [4.9578, 1.6526, 1.6526], [3.3052, -0.0, 3.3052], [4.9578, 1.6526, 4.9578], [3.3052, -0.0, 6.6104], [4.9578, 1.6526, 8.263], [3.3052, -0.0, 9.9156], [4.9578, 1.6526, 11.5682], [3.3052, 3.3052, -0.0], [4.9578, 4.9578, 1.6526], [3.3052, 3.3052, 3.3052], [4.9578, 4.9578, 4.9578], [3.3052, 3.3052, 6.6104], [4.9578, 4.9578, 8.263], [3.3052, 3.3052, 9.9156], [4.9578, 4.9578, 11.5682], [3.3052, 6.6104, -0.0], [4.9578, 8.263, 1.6526], [3.3052, 6.6104, 3.3052], [4.9578, 8.263, 4.9578], [3.3052, 6.6104, 6.6104], [4.9578, 8.263, 8.263], [3.3052, 6.6104, 9.9156], [4.9578, 8.263, 11.5682], [3.3052, 9.9156, -0.0], [4.9578, 11.5682, 1.6526], [3.3052, 9.9156, 3.3052], [4.9578, 11.5682, 4.9578], [3.3052, 9.9156, 6.6104], [4.9578, 11.5682, 8.263], [3.3052, 9.9156, 9.9156], [4.9578, 11.5682, 11.5682], [6.6104, -0.0, -0.0], [8.263, 1.6526, 1.6526], [6.6104, -0.0, 3.3052], [8.263, 1.6526, 4.9578], [6.6104, -0.0, 6.6104], [8.263, 1.6526, 8.263], [6.6104, -0.0, 9.9156], [8.263, 1.6526, 11.5682], [6.6104, 3.3052, -0.0], [8.263, 4.9578, 1.6526], [6.6104, 3.3052, 3.3052], [8.263, 4.9578, 4.9578], [6.6104, 3.3052, 6.6104], [8.263, 4.9578, 8.263], [6.6104, 3.3052, 9.9156], [8.263, 4.9578, 11.5682], [6.6104, 6.6104, -0.0], [8.263, 8.263, 1.6526], [6.6104, 6.6104, 3.3052], [8.263, 8.263, 4.9578], [6.6104, 6.6104, 6.6104], [8.263, 8.263, 8.263], [6.6104, 6.6104, 9.9156], [8.263, 8.263, 11.5682], [6.6104, 9.9156, -0.0], [8.263, 11.5682, 1.6526], [6.6104, 9.9156, 3.3052], [8.263, 11.5682, 4.9578], [6.6104, 9.9156, 6.6104], [8.263, 11.5682, 8.263], [6.6104, 9.9156, 9.9156], [8.263, 11.5682, 11.5682], [9.9156, -0.0, -0.0], [11.5682, 1.6526, 1.6526], [9.9156, -0.0, 3.3052], [11.5682, 1.6526, 4.9578], [9.9156, -0.0, 6.6104], [11.5682, 1.6526, 8.263], [9.9156, -0.0, 9.9156], [11.5682, 1.6526, 11.5682], [9.9156, 3.3052, -0.0], [11.5682, 4.9578, 1.6526], [9.9156, 3.3052, 3.3052], [11.5682, 4.9578, 4.9578], [9.9156, 3.3052, 6.6104], [11.5682, 4.9578, 8.263], [9.9156, 3.3052, 9.9156], [11.5682, 4.9578, 11.5682], [9.9156, 6.6104, -0.0], [11.5682, 8.263, 1.6526], [9.9156, 6.6104, 3.3052], [11.5682, 8.263, 4.9578], [9.9156, 6.6104, 6.6104], [11.5682, 8.263, 8.263], [9.9156, 6.6104, 9.9156], [11.5682, 8.263, 11.5682], [9.9156, 9.9156, -0.0], [11.5682, 11.5682, 1.6526], [9.9156, 9.9156, 3.3052], [11.5682, 11.5682, 4.9578], [9.9156, 9.9156, 6.6104], [11.5682, 11.5682, 8.263], [9.9156, 9.9156, 9.9156], [11.5682, 11.5682, 11.5682]]}}, {"cell": "grain with one Bi", "site": "in place of one Ta, 14 neighbours at 2.98–3.33 Å and the next at 4.68", "energy_from_the_grain_eV": 0.0, "k_mesh": [4, 4, 4], "energy_eV": -1275338.5785638571, "stress_GPa": [[-0.5741, -0.0, -0.0], [-0.0, -0.5741, -0.0], [-0.0, -0.0, -0.5741]], "total_site_moment_bohr_magnetons": 0.0, "start_made_by": "relaxation in the learned potential PET-OMat", "start_angstrom": {"symbols": ["Bi", "Ta", "Ta", "Ta", "Ta", "Ta", "Ta", "Ta", "Ta", "Ta", "Ta", "Ta", "Ta", "Ta", "Ta", "Ta", "Ta", "Ta", "Ta", "Ta", "Ta", "Ta", "Ta", "Ta", "Ta", "Ta", "Ta", "Ta", "Ta", "Ta", "Ta", "Ta", "Ta", "Ta", "Ta", "Ta", "Ta", "Ta", "Ta", "Ta", "Ta", "Ta", "Ta", "Ta", "Ta", "Ta", "Ta", "Ta", "Ta", "Ta", "Ta", "Ta", "Ta", "Ta", "Ta", "Ta", "Ta", "Ta", "Ta", "Ta", "Ta", "Ta", "Ta", "Ta", "Ta", "Ta", "Ta", "Ta", "Ta", "Ta", "Ta", "Ta", "Ta", "Ta", "Ta", "Ta", "Ta", "Ta", "Ta", "Ta", "Ta", "Ta", "Ta", "Ta", "Ta", "Ta", "Ta", "Ta", "Ta", "Ta", "Ta", "Ta", "Ta", "Ta", "Ta", "Ta", "Ta", "Ta", "Ta", "Ta", "Ta", "Ta", "Ta", "Ta", "Ta", "Ta", "Ta", "Ta", "Ta", "Ta", "Ta", "Ta", "Ta", "Ta", "Ta", "Ta", "Ta", "Ta", "Ta", "Ta", "Ta", "Ta", "Ta", "Ta", "Ta", "Ta", "Ta", "Ta"], "cell": [[13.2208, 0.0, 0.0], [0.0, 13.2208, 0.0], [0.0, 0.0, 13.2208]], "positions": [[0.000457, 0.001355, 0.004553], [1.718155, 1.719053, 1.72225], [0.000457, 0.001355, 3.333253], [1.650292, 1.651191, 4.954446], [0.000457, 0.001355, 6.614953], [1.650292, 1.651191, 8.275459], [0.000457, 0.001355, 9.896653], [1.718155, 1.719053, 11.507655], [0.000457, 3.330056, 0.004553], [1.650292, 4.951249, 1.654388], [0.000457, 3.314759, 3.317957], [1.650225, 4.964464, 4.967661], [0.000457, 3.304099, 6.614953], [1.650225, 4.964464, 8.262244], [0.000457, 3.314759, 9.911949], [1.650292, 4.951249, 11.575518], [0.000457, 6.611755, 0.004553], [1.650292, 8.272262, 1.654388], [0.000457, 6.611755, 3.307296], [1.650225, 8.259047, 4.967661], [0.000457, 6.611755, 6.614953], [1.650225, 8.259047, 8.262244], [0.000457, 6.611755, 9.922609], [1.650292, 8.272262, 11.575518], [0.000457, 9.893455, 0.004553], [1.718155, 11.504458, 1.72225], [0.000457, 9.908752, 3.317957], [1.650292, 11.57232, 4.954446], [0.000457, 9.919412, 6.614953], [1.650292, 11.57232, 8.275459], [0.000457, 9.908752, 9.911949], [1.718155, 11.504458, 11.507655], [3.329157, 0.001355, 0.004553], [4.950351, 1.651191, 1.654388], [3.313861, 0.001355, 3.317957], [4.963565, 1.651123, 4.967661], [3.303201, 0.001355, 6.614953], [4.963565, 1.651123, 8.262244], [3.313861, 0.001355, 9.911949], [4.950351, 1.651191, 11.575518], [3.313861, 3.314759, 0.004553], [4.963565, 4.964464, 1.65432], [3.330048, 3.330946, 3.334143], [4.959824, 4.960722, 4.963919], [3.301178, 3.302076, 6.614953], [4.959824, 4.960722, 8.265986], [3.330048, 3.330946, 9.895762], [4.963565, 4.964464, 11.575585], [3.303201, 6.611755, 0.004553], [4.963565, 8.259047, 1.65432], [3.301178, 6.611755, 3.305273], [4.959824, 8.262789, 4.963919], [3.305024, 6.611755, 6.614953], [4.959824, 8.262789, 8.265986], [3.301178, 6.611755, 9.924632], [4.963565, 8.259047, 11.575585], [3.313861, 9.908752, 0.004553], [4.950351, 11.57232, 1.654388], [3.330048, 9.892565, 3.334143], [4.963565, 11.572388, 4.967661], [3.301178, 9.921435, 6.614953], [4.963565, 11.572388, 8.262244], [3.330048, 9.892565, 9.895762], [4.950351, 11.57232, 11.575518], [6.610857, 0.001355, 0.004553], [8.271364, 1.651191, 1.654388], [6.610857, 0.001355, 3.307296], [8.258149, 1.651123, 4.967661], [6.610857, 0.001355, 6.614953], [8.258149, 1.651123, 8.262244], [6.610857, 0.001355, 9.922609], [8.271364, 1.651191, 11.575518], [6.610857, 3.304099, 0.004553], [8.258149, 4.964464, 1.65432], [6.610857, 3.302076, 3.305273], [8.261891, 4.960722, 4.963919], [6.610857, 3.305922, 6.614953], [8.261891, 4.960722, 8.265986], [6.610857, 3.302076, 9.924632], [8.258149, 4.964464, 11.575585], [6.610857, 6.611755, 0.004553], [8.258149, 8.259047, 1.65432], [6.610857, 6.611755, 3.30912], [8.261891, 8.262789, 4.963919], [6.610857, 6.611755, 6.614953], [8.261891, 8.262789, 8.265986], [6.610857, 6.611755, 9.920786], [8.258149, 8.259047, 11.575585], [6.610857, 9.919412, 0.004553], [8.271364, 11.57232, 1.654388], [6.610857, 9.921435, 3.305273], [8.258149, 11.572388, 4.967661], [6.610857, 9.917589, 6.614953], [8.258149, 11.572388, 8.262244], [6.610857, 9.921435, 9.924632], [8.271364, 11.57232, 11.575518], [9.892557, 0.001355, 0.004553], [11.503559, 1.719053, 1.72225], [9.907853, 0.001355, 3.317957], [11.571422, 1.651191, 4.954446], [9.918513, 0.001355, 6.614953], [11.571422, 1.651191, 8.275459], [9.907853, 0.001355, 9.911949], [11.503559, 1.719053, 11.507655], [9.907853, 3.314759, 0.004553], [11.571422, 4.951249, 1.654388], [9.891667, 3.330946, 3.334143], [11.57149, 4.964464, 4.967661], [9.920537, 3.302076, 6.614953], [11.57149, 4.964464, 8.262244], [9.891667, 3.330946, 9.895762], [11.571422, 4.951249, 11.575518], [9.918513, 6.611755, 0.004553], [11.571422, 8.272262, 1.654388], [9.920537, 6.611755, 3.305273], [11.57149, 8.259047, 4.967661], [9.91669, 6.611755, 6.614953], [11.57149, 8.259047, 8.262244], [9.920537, 6.611755, 9.924632], [11.571422, 8.272262, 11.575518], [9.907853, 9.908752, 0.004553], [11.503559, 11.504458, 1.72225], [9.891667, 9.892565, 3.334143], [11.571422, 11.57232, 4.954446], [9.920537, 9.921435, 6.614953], [11.571422, 11.57232, 8.275459], [9.891667, 9.892565, 9.895762], [11.503559, 11.504458, 11.507655]]}, "relaxed_by_dft_angstrom": {"symbols": ["Bi", "Ta", "Ta", "Ta", "Ta", "Ta", "Ta", "Ta", "Ta", "Ta", "Ta", "Ta", "Ta", "Ta", "Ta", "Ta", "Ta", "Ta", "Ta", "Ta", "Ta", "Ta", "Ta", "Ta", "Ta", "Ta", "Ta", "Ta", "Ta", "Ta", "Ta", "Ta", "Ta", "Ta", "Ta", "Ta", "Ta", "Ta", "Ta", "Ta", "Ta", "Ta", "Ta", "Ta", "Ta", "Ta", "Ta", "Ta", "Ta", "Ta", "Ta", "Ta", "Ta", "Ta", "Ta", "Ta", "Ta", "Ta", "Ta", "Ta", "Ta", "Ta", "Ta", "Ta", "Ta", "Ta", "Ta", "Ta", "Ta", "Ta", "Ta", "Ta", "Ta", "Ta", "Ta", "Ta", "Ta", "Ta", "Ta", "Ta", "Ta", "Ta", "Ta", "Ta", "Ta", "Ta", "Ta", "Ta", "Ta", "Ta", "Ta", "Ta", "Ta", "Ta", "Ta", "Ta", "Ta", "Ta", "Ta", "Ta", "Ta", "Ta", "Ta", "Ta", "Ta", "Ta", "Ta", "Ta", "Ta", "Ta", "Ta", "Ta", "Ta", "Ta", "Ta", "Ta", "Ta", "Ta", "Ta", "Ta", "Ta", "Ta", "Ta", "Ta", "Ta", "Ta", "Ta", "Ta"], "cell": [[13.2208, 0.0, 0.0], [0.0, 13.2208, 0.0], [0.0, 0.0, 13.2208]], "positions": [[0.000457, 0.001355, 0.004553], [1.72028, 1.721178, 1.724376], [0.000457, 0.001355, 3.333804], [1.65056, 1.651458, 4.96107], [0.000457, 0.001355, 6.614953], [1.65056, 1.651458, 8.268836], [0.000457, 0.001355, 9.896101], [1.72028, 1.721178, 11.50553], [0.000457, 3.330607, 0.004553], [1.65056, 4.957872, 1.654655], [0.000457, 3.311525, 3.314722], [1.649121, 4.963533, 4.96673], [0.000457, 3.306687, 6.614953], [1.649121, 4.963533, 8.263175], [0.000457, 3.311525, 9.915183], [1.65056, 4.957872, 11.57525], [0.000457, 6.611755, 0.004553], [1.65056, 8.265638, 1.654655], [0.000457, 6.611755, 3.309884], [1.649121, 8.259978, 4.96673], [0.000457, 6.611755, 6.614953], [1.649121, 8.259978, 8.263175], [0.000457, 6.611755, 9.920021], [1.65056, 8.265638, 11.57525], [0.000457, 9.892904, 0.004553], [1.72028, 11.502333, 1.724376], [0.000457, 9.911986, 3.314722], [1.65056, 11.572053, 4.96107], [0.000457, 9.916824, 6.614953], [1.65056, 11.572053, 8.268836], [0.000457, 9.911986, 9.915183], [1.72028, 11.502333, 11.50553], [3.329708, 0.001355, 0.004553], [4.956974, 1.651458, 1.654655], [3.310627, 0.001355, 3.314722], [4.962635, 1.650019, 4.96673], [3.305788, 0.001355, 6.614953], [4.962635, 1.650019, 8.263175], [3.310627, 0.001355, 9.915183], [4.956974, 1.651458, 11.57525], [3.310627, 3.311525, 0.004553], [4.962635, 4.963533, 1.653216], [3.330189, 3.331088, 3.334285], [4.958554, 4.959453, 4.96265], [3.296392, 3.29729, 6.614953], [4.958554, 4.959453, 8.267255], [3.330189, 3.331088, 9.89562], [4.962635, 4.963533, 11.576689], [3.305788, 6.611755, 0.004553], [4.962635, 8.259978, 1.653216], [3.296392, 6.611755, 3.300487], [4.958554, 8.264058, 4.96265], [3.315028, 6.611755, 6.614953], [4.958554, 8.264058, 8.267255], [3.296392, 6.611755, 9.929418], [4.962635, 8.259978, 11.576689], [3.310627, 9.911986, 0.004553], [4.956974, 11.572053, 1.654655], [3.330189, 9.892423, 3.334285], [4.962635, 11.573492, 4.96673], [3.296392, 9.926221, 6.614953], [4.962635, 11.573492, 8.263175], [3.330189, 9.892423, 9.89562], [4.956974, 11.572053, 11.57525], [6.610857, 0.001355, 0.004553], [8.26474, 1.651458, 1.654655], [6.610857, 0.001355, 3.309884], [8.25908, 1.650019, 4.96673], [6.610857, 0.001355, 6.614953], [8.25908, 1.650019, 8.263175], [6.610857, 0.001355, 9.920021], [8.26474, 1.651458, 11.57525], [6.610857, 3.306687, 0.004553], [8.25908, 4.963533, 1.653216], [6.610857, 3.29729, 3.300487], [8.26316, 4.959453, 4.96265], [6.610857, 3.315926, 6.614953], [8.26316, 4.959453, 8.267255], [6.610857, 3.29729, 9.929418], [8.25908, 4.963533, 11.576689], [6.610857, 6.611755, 0.004553], [8.25908, 8.259978, 1.653216], [6.610857, 6.611755, 3.319124], [8.26316, 8.264058, 4.96265], [6.610857, 6.611755, 6.614953], [8.26316, 8.264058, 8.267255], [6.610857, 6.611755, 9.910782], [8.25908, 8.259978, 11.576689], [6.610857, 9.916824, 0.004553], [8.26474, 11.572053, 1.654655], [6.610857, 9.926221, 3.300487], [8.25908, 11.573492, 4.96673], [6.610857, 9.907585, 6.614953], [8.25908, 11.573492, 8.263175], [6.610857, 9.926221, 9.929418], [8.26474, 11.572053, 11.57525], [9.892006, 0.001355, 0.004553], [11.501434, 1.721178, 1.724376], [9.911087, 0.001355, 3.314722], [11.571155, 1.651458, 4.96107], [9.915926, 0.001355, 6.614953], [11.571155, 1.651458, 8.268836], [9.911087, 0.001355, 9.915183], [11.501434, 1.721178, 11.50553], [9.911087, 3.311525, 0.004553], [11.571155, 4.957872, 1.654655], [9.891525, 3.331088, 3.334285], [11.572593, 4.963533, 4.96673], [9.925323, 3.29729, 6.614953], [11.572593, 4.963533, 8.263175], [9.891525, 3.331088, 9.89562], [11.571155, 4.957872, 11.57525], [9.915926, 6.611755, 0.004553], [11.571155, 8.265638, 1.654655], [9.925323, 6.611755, 3.300487], [11.572593, 8.259978, 4.96673], [9.906686, 6.611755, 6.614953], [11.572593, 8.259978, 8.263175], [9.925323, 6.611755, 9.929418], [11.571155, 8.265638, 11.57525], [9.911087, 9.911986, 0.004553], [11.501434, 11.502333, 1.724376], [9.891525, 9.892423, 3.334285], [11.571155, 11.572053, 4.96107], [9.925323, 9.926221, 6.614953], [11.571155, 11.572053, 8.268836], [9.891525, 9.892423, 9.89562], [11.501434, 11.502333, 11.50553]]}}, {"cell": "clean Σ11(332) tilt boundary", "k_mesh": [4, 6, 1], "energy_eV": -795537.3763485311, "stress_GPa": [[-1.1712, 0.0, -0.0], [0.0, -0.2354, -0.0], [-0.0, -0.0, 0.5971]], "total_site_moment_bohr_magnetons": 0.0, "start_made_by": "relaxation in the learned potential PET-OMat", "start_angstrom": {"symbols": ["Ta", "Ta", "Ta", "Ta", "Ta", "Ta", "Ta", "Ta", "Ta", "Ta", "Ta", "Ta", "Ta", "Ta", "Ta", "Ta", "Ta", "Ta", "Ta", "Ta", "Ta", "Ta", "Ta", "Ta", "Ta", "Ta", "Ta", "Ta", "Ta", "Ta", "Ta", "Ta", "Ta", "Ta", "Ta", "Ta", "Ta", "Ta", "Ta", "Ta", "Ta", "Ta", "Ta", "Ta", "Ta", "Ta", "Ta", "Ta", "Ta", "Ta", "Ta", "Ta", "Ta", "Ta", "Ta", "Ta", "Ta", "Ta", "Ta", "Ta", "Ta", "Ta", "Ta", "Ta", "Ta", "Ta", "Ta", "Ta", "Ta", "Ta", "Ta", "Ta", "Ta", "Ta", "Ta", "Ta", "Ta", "Ta", "Ta", "Ta"], "cell": [[9.348517, -0.0, 0.0], [0.0, 5.481054, 0.0], [0.0, 0.0, 28.438871]], "positions": [[5.85317, 3.288017, 21.998238], [8.190299, 1.697845, 22.157247], [5.85317, 0.303761, 23.309575], [8.190299, 4.204985, 23.75922], [5.85317, 2.772866, 24.645534], [8.190299, 1.244891, 25.220324], [5.85317, 5.255271, 26.006333], [8.190299, 3.755041, 26.669525], [5.85317, 2.259734, 27.398179], [8.190299, 0.774273, 28.089296], [1.178911, 4.753083, 0.368578], [3.51604, 3.267622, 1.059695], [1.178911, 1.772315, 1.788349], [3.51604, 0.272085, 2.45154], [1.178911, 4.282465, 3.23755], [3.51604, 2.75449, 3.81234], [1.178911, 1.322371, 4.698653], [3.51604, 5.223596, 5.148298], [1.178911, 3.829511, 6.300626], [3.51604, 2.239339, 6.459635], [5.85317, 0.54749, 20.679071], [3.51604, 4.438372, 20.520062], [5.85317, 3.044288, 19.367734], [3.51604, 1.464458, 18.918089], [5.85317, 0.032339, 18.031776], [3.51604, 3.985418, 17.456985], [5.85317, 2.514744, 16.670976], [3.51604, 1.014514, 16.007784], [5.85317, 5.000261, 15.27913], [3.51604, 3.5148, 14.588013], [5.85317, 2.012556, 13.86986], [3.51604, 0.527095, 13.178743], [5.85317, 4.512842, 12.450089], [3.51604, 3.012612, 11.786898], [5.85317, 1.541938, 11.000888], [3.51604, 5.495017, 10.426098], [5.85317, 4.062898, 9.539785], [3.51604, 2.483068, 9.09014], [5.85317, 1.088984, 7.937812], [3.51604, 4.979866, 7.778803], [1.178911, 3.288017, 21.998238], [3.51604, 1.697845, 22.157247], [1.178911, 0.303761, 23.309575], [3.51604, 4.204985, 23.75922], [1.178911, 2.772866, 24.645534], [3.51604, 1.244891, 25.220324], [1.178911, 5.255271, 26.006333], [3.51604, 3.755041, 26.669525], [1.178911, 2.259734, 27.398179], [3.51604, 0.774273, 28.089296], [5.85317, 4.753083, 0.368578], [8.190299, 3.267622, 1.059695], [5.85317, 1.772315, 1.788349], [8.190299, 0.272085, 2.45154], [5.85317, 4.282465, 3.23755], [8.190299, 2.75449, 3.81234], [5.85317, 1.322371, 4.698653], [8.190299, 5.223596, 5.148298], [5.85317, 3.829511, 6.300626], [8.190299, 2.239339, 6.459635], [1.178911, 0.54749, 20.679071], [8.190299, 4.438372, 20.520062], [1.178911, 3.044288, 19.367734], [8.190299, 1.464458, 18.918089], [1.178911, 0.032339, 18.031776], [8.190299, 3.985418, 17.456985], [1.178911, 2.514744, 16.670976], [8.190299, 1.014514, 16.007784], [1.178911, 5.000261, 15.27913], [8.190299, 3.5148, 14.588013], [1.178911, 2.012556, 13.86986], [8.190299, 0.527095, 13.178743], [1.178911, 4.512842, 12.450089], [8.190299, 3.012612, 11.786898], [1.178911, 1.541938, 11.000888], [8.190299, 5.495017, 10.426098], [1.178911, 4.062898, 9.539785], [8.190299, 2.483068, 9.09014], [1.178911, 1.088984, 7.937812], [8.190299, 4.979866, 7.778803]]}, "relaxed_by_dft_angstrom": {"symbols": ["Ta", "Ta", "Ta", "Ta", "Ta", "Ta", "Ta", "Ta", "Ta", "Ta", "Ta", "Ta", "Ta", "Ta", "Ta", "Ta", "Ta", "Ta", "Ta", "Ta", "Ta", "Ta", "Ta", "Ta", "Ta", "Ta", "Ta", "Ta", "Ta", "Ta", "Ta", "Ta", "Ta", "Ta", "Ta", "Ta", "Ta", "Ta", "Ta", "Ta", "Ta", "Ta", "Ta", "Ta", "Ta", "Ta", "Ta", "Ta", "Ta", "Ta", "Ta", "Ta", "Ta", "Ta", "Ta", "Ta", "Ta", "Ta", "Ta", "Ta", "Ta", "Ta", "Ta", "Ta", "Ta", "Ta", "Ta", "Ta", "Ta", "Ta", "Ta", "Ta", "Ta", "Ta", "Ta", "Ta", "Ta", "Ta", "Ta", "Ta"], "cell": [[9.348517, 0.0, 0.0], [0.0, 5.481054, 0.0], [0.0, 0.0, 28.438871]], "positions": [[5.85317, 3.276907, 22.007312], [8.190299, 1.690925, 22.125969], [5.85317, 0.286751, 23.280063], [8.190299, 4.209502, 23.778379], [5.85317, 2.76092, 24.634595], [8.190299, 1.24872, 25.24678], [5.85317, 5.25203, 25.992654], [8.190299, 3.761861, 26.69059], [5.85317, 2.259478, 27.392755], [8.190299, 0.776285, 28.102519], [1.178911, 4.751072, 0.355355], [3.51604, 3.267878, 1.065118], [1.178911, 1.765496, 1.767283], [3.51604, 0.275326, 2.46522], [1.178911, 4.278636, 3.211094], [3.51604, 2.766436, 3.823278], [1.178911, 1.317854, 4.679494], [3.51604, 5.240605, 5.17781], [1.178911, 3.836431, 6.331905], [3.51604, 2.250449, 6.450561], [5.85317, 0.53638, 20.669997], [3.51604, 4.431452, 20.55134], [5.85317, 3.027278, 19.397246], [3.51604, 1.468975, 18.89893], [5.85317, 0.020393, 18.042714], [3.51604, 3.989247, 17.430529], [5.85317, 2.511503, 16.684655], [3.51604, 1.021334, 15.986719], [5.85317, 5.000005, 15.284554], [3.51604, 3.516812, 14.57479], [5.85317, 2.010545, 13.883083], [3.51604, 0.527351, 13.17332], [5.85317, 4.506023, 12.471155], [3.51604, 3.015853, 11.773218], [5.85317, 1.538109, 11.027344], [3.51604, 5.506963, 10.41516], [5.85317, 4.058381, 9.558944], [3.51604, 2.500078, 9.060628], [5.85317, 1.095904, 7.906533], [3.51604, 4.990976, 7.787877], [1.178911, 3.276907, 22.007312], [3.51604, 1.690925, 22.125969], [1.178911, 0.286751, 23.280063], [3.51604, 4.209502, 23.778379], [1.178911, 2.76092, 24.634595], [3.51604, 1.24872, 25.24678], [1.178911, 5.25203, 25.992654], [3.51604, 3.761861, 26.69059], [1.178911, 2.259478, 27.392755], [3.51604, 0.776285, 28.102519], [5.85317, 4.751072, 0.355355], [8.190299, 3.267878, 1.065118], [5.85317, 1.765496, 1.767283], [8.190299, 0.275326, 2.46522], [5.85317, 4.278636, 3.211094], [8.190299, 2.766436, 3.823278], [5.85317, 1.317854, 4.679494], [8.190299, 5.240605, 5.17781], [5.85317, 3.836431, 6.331905], [8.190299, 2.250449, 6.450561], [1.178911, 0.53638, 20.669997], [8.190299, 4.431452, 20.55134], [1.178911, 3.027278, 19.397246], [8.190299, 1.468975, 18.89893], [1.178911, 0.020393, 18.042714], [8.190299, 3.989247, 17.430529], [1.178911, 2.511503, 16.684655], [8.190299, 1.021334, 15.986719], [1.178911, 5.000005, 15.284554], [8.190299, 3.516812, 14.57479], [1.178911, 2.010545, 13.883083], [8.190299, 0.527351, 13.17332], [1.178911, 4.506023, 12.471155], [8.190299, 3.015853, 11.773218], [1.178911, 1.538109, 11.027344], [8.190299, 5.506963, 10.41516], [1.178911, 4.058381, 9.558944], [8.190299, 2.500078, 9.060628], [1.178911, 1.095904, 7.906533], [8.190299, 4.990976, 7.787877]]}}, {"cell": "Σ11(332) tilt boundary with one Bi", "site": "in place of one Ta, with the grains slid, 12 neighbours at 2.76–3.19 Å and the next at 4.42", "energy_from_the_grain_eV": -0.135, "k_mesh": [4, 6, 1], "energy_eV": -798003.6092118598, "stress_GPa": [[-1.7107, -0.0, -0.0], [-0.0, -0.8253, -0.2155], [-0.0, -0.2155, -0.3897]], "total_site_moment_bohr_magnetons": 0.0, "start_made_by": "relaxation in the learned potential PET-OMat", "start_angstrom": {"symbols": ["Ta", "Ta", "Ta", "Ta", "Ta", "Ta", "Ta", "Ta", "Ta", "Ta", "Ta", "Ta", "Ta", "Ta", "Ta", "Ta", "Ta", "Ta", "Ta", "Ta", "Ta", "Ta", "Ta", "Ta", "Ta", "Ta", "Ta", "Ta", "Ta", "Ta", "Ta", "Ta", "Ta", "Ta", "Ta", "Ta", "Ta", "Ta", "Ta", "Ta", "Ta", "Ta", "Ta", "Ta", "Bi", "Ta", "Ta", "Ta", "Ta", "Ta", "Ta", "Ta", "Ta", "Ta", "Ta", "Ta", "Ta", "Ta", "Ta", "Ta", "Ta", "Ta", "Ta", "Ta", "Ta", "Ta", "Ta", "Ta", "Ta", "Ta", "Ta", "Ta", "Ta", "Ta", "Ta", "Ta", "Ta", "Ta", "Ta", "Ta"], "cell": [[9.348517, 0.0, 0.0], [0.0, 5.481054, 0.0], [0.0, 0.0, 28.438871]], "positions": [[5.856869, 2.965355, 22.239203], [8.196675, 1.403593, 21.684632], [5.856869, 0.454289, 23.52183], [8.166394, 4.408515, 23.243945], [5.856869, 3.258801, 24.852698], [8.144269, 1.669689, 24.979635], [5.856869, 5.815677, 26.164077], [8.168783, 4.307387, 26.653723], [5.856869, 2.842581, 27.501488], [8.194148, 1.317573, 28.106349], [1.18261, 5.342247, 0.462013], [3.518375, 3.817919, 1.107521], [1.18261, 2.317058, 1.878073], [3.532948, 0.836116, 2.542686], [1.18261, 4.815582, 3.231836], [3.528173, 3.342513, 3.944541], [1.18261, 1.826571, 4.646204], [3.522777, 5.829381, 5.357207], [1.18261, 4.342546, 6.132775], [3.522917, 2.824597, 6.678964], [5.856869, -0.047763, 20.868881], [3.510338, 3.914628, 20.297524], [5.856869, 2.432024, 19.539662], [3.528992, 0.951005, 18.804909], [5.856869, -0.554893, 18.124361], [3.525924, 3.45845, 17.389086], [5.856869, 1.947613, 16.716036], [3.520821, 0.474672, 15.990843], [5.856869, 4.45597, 15.288971], [3.521952, 2.958747, 14.616527], [5.856869, 1.489228, 13.845628], [3.521063, -0.040007, 13.275204], [5.856869, 4.006714, 12.384714], [3.519831, 2.43369, 11.939923], [5.856869, 1.05962, 10.76631], [3.520206, 4.96751, 10.641602], [5.856869, 3.867734, 9.129724], [3.52047, 2.299078, 9.304494], [5.856869, 1.377862, 7.516679], [3.521181, 5.292012, 8.036498], [1.18261, 2.973743, 22.140145], [3.517063, 1.403593, 21.684632], [1.18261, 0.502971, 23.496776], [3.547344, 4.408515, 23.243945], [1.18261, 3.339002, 24.885193], [3.569469, 1.669689, 24.979635], [1.18261, 5.932091, 26.23774], [3.544955, 4.307387, 26.653723], [1.18261, 2.878934, 27.649332], [3.51959, 1.317573, 28.106349], [5.856869, 5.32308, 0.424514], [8.195363, 3.817919, 1.107521], [5.856869, 2.322649, 1.80557], [8.180789, 0.836116, 2.542686], [5.856869, 4.813284, 3.207257], [8.185564, 3.342513, 3.944541], [5.856869, 1.823532, 4.63517], [8.19096, 5.829381, 5.357207], [5.856869, 4.340271, 6.124686], [8.190821, 2.824597, 6.678964], [1.18261, -0.038821, 20.862742], [8.2034, 3.914628, 20.297524], [1.18261, 2.422005, 19.484137], [8.184745, 0.951005, 18.804909], [1.18261, -0.555921, 18.109178], [8.187814, 3.45845, 17.389086], [1.18261, 1.949717, 16.709441], [8.192917, 0.474672, 15.990843], [1.18261, 4.45639, 15.283111], [8.191786, 2.958747, 14.616527], [1.18261, 1.489721, 13.844016], [8.192674, -0.040007, 13.275204], [1.18261, 4.008151, 12.385049], [8.193906, 2.43369, 11.939923], [1.18261, 1.060426, 10.766711], [8.193531, 4.96751, 10.641602], [1.18261, 3.868365, 9.133469], [8.193268, 2.299078, 9.304494], [1.18261, 1.379705, 7.519636], [8.192557, 5.292012, 8.036498]]}, "relaxed_by_dft_angstrom": {"symbols": ["Ta", "Ta", "Ta", "Ta", "Ta", "Ta", "Ta", "Ta", "Ta", "Ta", "Ta", "Ta", "Ta", "Ta", "Ta", "Ta", "Ta", "Ta", "Ta", "Ta", "Ta", "Ta", "Ta", "Ta", "Ta", "Ta", "Ta", "Ta", "Ta", "Ta", "Ta", "Ta", "Ta", "Ta", "Ta", "Ta", "Ta", "Ta", "Ta", "Ta", "Ta", "Ta", "Ta", "Ta", "Bi", "Ta", "Ta", "Ta", "Ta", "Ta", "Ta", "Ta", "Ta", "Ta", "Ta", "Ta", "Ta", "Ta", "Ta", "Ta", "Ta", "Ta", "Ta", "Ta", "Ta", "Ta", "Ta", "Ta", "Ta", "Ta", "Ta", "Ta", "Ta", "Ta", "Ta", "Ta", "Ta", "Ta", "Ta", "Ta"], "cell": [[9.348517, 0.0, 0.0], [0.0, 5.481054, 0.0], [0.0, 0.0, 28.438871]], "positions": [[5.856869, 2.969806, 22.216632], [8.201674, 1.414437, 21.695253], [5.856869, 0.445038, 23.547881], [8.173092, 4.394248, 23.232414], [5.856869, 3.216739, 24.846736], [8.158094, 1.682967, 24.959916], [5.856869, 5.796101, 26.162202], [8.17253, 4.298299, 26.637225], [5.856869, 2.8323, 27.496215], [8.195357, 1.311279, 28.120623], [1.18261, 5.329141, 0.462933], [3.525679, 3.818177, 1.115118], [1.18261, 2.312839, 1.890285], [3.530415, 0.832868, 2.540306], [1.18261, 4.812448, 3.24549], [3.525954, 3.31915, 3.932625], [1.18261, 1.813109, 4.648656], [3.52328, 5.803529, 5.335303], [1.18261, 4.323021, 6.083888], [3.523831, 2.807467, 6.692822], [5.856869, -0.027364, 20.889039], [3.521642, 3.930192, 20.248067], [5.856869, 2.445728, 19.510905], [3.524627, 0.95789, 18.811102], [5.856869, -0.542612, 18.120124], [3.519889, 3.453218, 17.410464], [5.856869, 1.950841, 16.713191], [3.520824, 0.47063, 16.003772], [5.856869, 4.453189, 15.305841], [3.521641, 2.969041, 14.614018], [5.856869, 1.494848, 13.862256], [3.520169, -0.01184, 13.258552], [5.856869, 4.028174, 12.386987], [3.519957, 2.472397, 11.920997], [5.856869, 1.085581, 10.749975], [3.519917, 4.987805, 10.641167], [5.856869, 3.862173, 9.159148], [3.519489, 2.2789, 9.318589], [5.856869, 1.352437, 7.532175], [3.521704, 5.280409, 8.041302], [1.18261, 2.979859, 22.176806], [3.512063, 1.414437, 21.695253], [1.18261, 0.52294, 23.52519], [3.540646, 4.394248, 23.232414], [1.18261, 3.361518, 24.905453], [3.555643, 1.682967, 24.959916], [1.18261, 5.941509, 26.239606], [3.541208, 4.298299, 26.637225], [1.18261, 2.872821, 27.627701], [3.518381, 1.311279, 28.120623], [5.856869, 5.321142, 0.425179], [8.188058, 3.818177, 1.115118], [5.856869, 2.318841, 1.814104], [8.183323, 0.832868, 2.540306], [5.856869, 4.804428, 3.220524], [8.187783, 3.31915, 3.932625], [5.856869, 1.813226, 4.63388], [8.190458, 5.803529, 5.335303], [5.856869, 4.316327, 6.070794], [8.189907, 2.807467, 6.692822], [1.18261, -0.04155, 20.89646], [8.192095, 3.930192, 20.248067], [1.18261, 2.435114, 19.47285], [8.189111, 0.95789, 18.811102], [1.18261, -0.543085, 18.115014], [8.193848, 3.453218, 17.410464], [1.18261, 1.94471, 16.708159], [8.192913, 0.47063, 16.003772], [1.18261, 4.456536, 15.296456], [8.192096, 2.969041, 14.614018], [1.18261, 1.50022, 13.86619], [8.193569, -0.01184, 13.258552], [1.18261, 4.027968, 12.38808], [8.193781, 2.472397, 11.920997], [1.18261, 1.08687, 10.749224], [8.19382, 4.987805, 10.641167], [1.18261, 3.864322, 9.154629], [8.194248, 2.2789, 9.318589], [1.18261, 1.358871, 7.530533], [8.192034, 5.280409, 8.041302]]}}, {"cell": "Σ11(332) tilt boundary with one Bi", "site": "in place of one Ta, with the grains slid, 14 neighbours at 2.93–3.54 Å and the next at 4.16", "energy_from_the_grain_eV": 0.057, "k_mesh": [4, 6, 1], "energy_eV": -798003.3999768269, "stress_GPa": [[-1.9998, -0.0, -0.0], [-0.0, -0.8971, -0.4157], [-0.0, -0.4157, -0.7933]], "total_site_moment_bohr_magnetons": 0.0, "start_made_by": "relaxation in the learned potential PET-OMat", "start_angstrom": {"symbols": ["Ta", "Ta", "Ta", "Ta", "Ta", "Ta", "Ta", "Ta", "Ta", "Ta", "Ta", "Ta", "Ta", "Ta", "Ta", "Ta", "Ta", "Ta", "Ta", "Ta", "Ta", "Ta", "Ta", "Ta", "Ta", "Ta", "Ta", "Ta", "Ta", "Ta", "Ta", "Ta", "Ta", "Ta", "Ta", "Ta", "Ta", "Ta", "Ta", "Ta", "Ta", "Ta", "Ta", "Ta", "Ta", "Ta", "Ta", "Ta", "Ta", "Ta", "Ta", "Ta", "Ta", "Ta", "Ta", "Ta", "Ta", "Ta", "Ta", "Ta", "Ta", "Ta", "Ta", "Ta", "Ta", "Ta", "Ta", "Ta", "Ta", "Ta", "Ta", "Ta", "Ta", "Ta", "Bi", "Ta", "Ta", "Ta", "Ta", "Ta"], "cell": [[9.348517, 0.0, 0.0], [0.0, 5.481054, 0.0], [0.0, 0.0, 28.438871]], "positions": [[5.85687, 3.054926, 22.231723], [8.193724, 1.478133, 21.754343], [5.85687, 0.545343, 23.496381], [8.194115, 4.458856, 23.411989], [5.85687, 3.268763, 24.832502], [8.19407, 1.694173, 25.040475], [5.85687, 5.768837, 26.13196], [8.193895, 4.201742, 26.621386], [5.85687, 2.758782, 27.474769], [8.192689, 1.234736, 28.067832], [1.182611, 5.238061, 0.380246], [3.52179, 3.740159, 1.060484], [1.182611, 2.235191, 1.759785], [3.522919, 0.75839, 2.483392], [1.182611, 4.726776, 3.15113], [3.530687, 3.257458, 3.879907], [1.182611, 1.740157, 4.574167], [3.531059, 5.747081, 5.286963], [1.182611, 4.271388, 6.026695], [3.506202, 2.734976, 6.601655], [5.85687, 0.04251, 20.883643], [3.519491, 3.997537, 20.360558], [5.85687, 2.520053, 19.569554], [3.521109, 1.039398, 18.863592], [5.85687, -0.467942, 18.166299], [3.52793, 3.542674, 17.440112], [5.85687, 2.03492, 16.768035], [3.523802, 0.562893, 16.038499], [5.85687, 4.534805, 15.360639], [3.518186, 3.043731, 14.649279], [5.85687, 1.575184, 13.89308], [3.548778, 0.028786, 13.307929], [5.85687, 4.102356, 12.479805], [3.619881, 2.519499, 11.939372], [5.85687, 1.027713, 10.833164], [3.481728, 4.96355, 10.610496], [5.85687, 3.725652, 9.374068], [3.510399, 2.243395, 9.204718], [5.85687, 1.330963, 7.515698], [3.586207, 5.183477, 7.967267], [1.182611, 3.055564, 22.228844], [3.520015, 1.478133, 21.754343], [1.182611, 0.545561, 23.492357], [3.519624, 4.458856, 23.411989], [1.182611, 3.267742, 24.830589], [3.519669, 1.694173, 25.040475], [1.182611, 5.767413, 26.128791], [3.519844, 4.201742, 26.621386], [1.182611, 2.756215, 27.473168], [3.52105, 1.234736, 28.067832], [5.85687, 5.239982, 0.383234], [8.191949, 3.740159, 1.060484], [5.85687, 2.238235, 1.765608], [8.19082, 0.75839, 2.483392], [5.85687, 4.735443, 3.167242], [8.183052, 3.257458, 3.879907], [5.85687, 1.751674, 4.594549], [8.18268, 5.747081, 5.286963], [5.85687, 4.270484, 6.095034], [8.207537, 2.734976, 6.601655], [1.182611, 0.042591, 20.87931], [8.194248, 3.997537, 20.360558], [1.182611, 2.519891, 19.565476], [8.19263, 1.039398, 18.863592], [1.182611, -0.471803, 18.163209], [8.185809, 3.542674, 17.440112], [1.182611, 2.034643, 16.775598], [8.189937, 0.562893, 16.038499], [1.182611, 4.533163, 15.343186], [8.195553, 3.043731, 14.649279], [1.182611, 1.546232, 13.98998], [8.164961, 0.028786, 13.307929], [1.182611, 4.062052, 12.514521], [8.093858, 2.519499, 11.939372], [1.182611, 1.26988, 10.91658], [8.232011, 4.96355, 10.610496], [1.182611, 3.91084, 8.881021], [8.20334, 2.243395, 9.204718], [1.182611, 1.266806, 7.4345], [8.127532, 5.183477, 7.967267]]}, "relaxed_by_dft_angstrom": {"symbols": ["Ta", "Ta", "Ta", "Ta", "Ta", "Ta", "Ta", "Ta", "Ta", "Ta", "Ta", "Ta", "Ta", "Ta", "Ta", "Ta", "Ta", "Ta", "Ta", "Ta", "Ta", "Ta", "Ta", "Ta", "Ta", "Ta", "Ta", "Ta", "Ta", "Ta", "Ta", "Ta", "Ta", "Ta", "Ta", "Ta", "Ta", "Ta", "Ta", "Ta", "Ta", "Ta", "Ta", "Ta", "Ta", "Ta", "Ta", "Ta", "Ta", "Ta", "Ta", "Ta", "Ta", "Ta", "Ta", "Ta", "Ta", "Ta", "Ta", "Ta", "Ta", "Ta", "Ta", "Ta", "Ta", "Ta", "Ta", "Ta", "Ta", "Ta", "Ta", "Ta", "Ta", "Ta", "Bi", "Ta", "Ta", "Ta", "Ta", "Ta"], "cell": [[9.348517, 0.0, 0.0], [0.0, 5.481054, 0.0], [0.0, 0.0, 28.438871]], "positions": [[5.85687, 3.042281, 22.254459], [8.193174, 1.488347, 21.770253], [5.85687, 0.540489, 23.524697], [8.193937, 4.441937, 23.414516], [5.85687, 3.268841, 24.851133], [8.19412, 1.682637, 24.984435], [5.85687, 5.755308, 26.118219], [8.193995, 4.197793, 26.617039], [5.85687, 2.742777, 27.466992], [8.194631, 1.231622, 28.077973], [1.182611, 5.226217, 0.373319], [3.51944, 3.73738, 1.072567], [1.182611, 2.230934, 1.768615], [3.521203, 0.745312, 2.476858], [1.182611, 4.713212, 3.161938], [3.530264, 3.232424, 3.8719], [1.182611, 1.71462, 4.571449], [3.531361, 5.707043, 5.256808], [1.182611, 4.226625, 5.984638], [3.513475, 2.69471, 6.604963], [5.85687, 0.04493, 20.90712], [3.520421, 4.014395, 20.308626], [5.85687, 2.539968, 19.55758], [3.520993, 1.050391, 18.864226], [5.85687, -0.446741, 18.160076], [3.528121, 3.554628, 17.459627], [5.85687, 2.05057, 16.770869], [3.523593, 0.579862, 16.049115], [5.85687, 4.547801, 15.366534], [3.520843, 3.07794, 14.648261], [5.85687, 1.59155, 13.9088], [3.548122, 0.079726, 13.287161], [5.85687, 4.144989, 12.489046], [3.61577, 2.587627, 11.915851], [5.85687, 1.1069, 10.897083], [3.511592, 4.985311, 10.591948], [5.85687, 3.738717, 9.380286], [3.511578, 2.203009, 9.205805], [5.85687, 1.291196, 7.550804], [3.565996, 5.133549, 7.956617], [1.182611, 3.048525, 22.248118], [3.520565, 1.488347, 21.770253], [1.182611, 0.546917, 23.514157], [3.519802, 4.441937, 23.414516], [1.182611, 3.264162, 24.845801], [3.51962, 1.682637, 24.984435], [1.182611, 5.748941, 26.111195], [3.519744, 4.197793, 26.617039], [1.182611, 2.739808, 27.462651], [3.519108, 1.231622, 28.077973], [5.85687, 5.231665, 0.381228], [8.194299, 3.73738, 1.072567], [5.85687, 2.236344, 1.778768], [8.192536, 0.745312, 2.476858], [5.85687, 4.725692, 3.174231], [8.183476, 3.232424, 3.8719], [5.85687, 1.727492, 4.600726], [8.182378, 5.707043, 5.256808], [5.85687, 4.244283, 6.025294], [8.200264, 2.69471, 6.604963], [1.182611, 0.042386, 20.901357], [8.193318, 4.014395, 20.308626], [1.182611, 2.539794, 19.550784], [8.192746, 1.050391, 18.864226], [1.182611, -0.448226, 18.158183], [8.185618, 3.554628, 17.459627], [1.182611, 2.058577, 16.789411], [8.190147, 0.579862, 16.049115], [1.182611, 4.562653, 15.3482], [8.192896, 3.07794, 14.648261], [1.182611, 1.598382, 14.021811], [8.165617, 0.079726, 13.287161], [1.182611, 4.086456, 12.51916], [8.09797, 2.587627, 11.915851], [1.182611, 1.269213, 10.961416], [8.202147, 4.985311, 10.591948], [1.182611, 3.865765, 8.911705], [8.202161, 2.203009, 9.205805], [1.182611, 1.227033, 7.469684], [8.147743, 5.133549, 7.956617]]}}, {"cell": "Σ11(332) tilt boundary with one Bi", "site": "in place of one Ta, 0.0 Å from site 8, 14 neighbours at 2.94–3.36 Å and the next at 4.59", "energy_from_the_grain_eV": 0.122, "k_mesh": [4, 6, 1], "energy_eV": -798003.3585369609, "stress_GPa": [[-1.9593, -0.0, -0.0], [-0.0, -1.0138, 0.0548], [-0.0, 0.0548, -0.1886]], "total_site_moment_bohr_magnetons": 0.0, "start_made_by": "relaxation in the learned potential PET-OMat", "start_angstrom": {"symbols": ["Ta", "Ta", "Ta", "Ta", "Ta", "Ta", "Ta", "Ta", "Ta", "Ta", "Ta", "Ta", "Bi", "Ta", "Ta", "Ta", "Ta", "Ta", "Ta", "Ta", "Ta", "Ta", "Ta", "Ta", "Ta", "Ta", "Ta", "Ta", "Ta", "Ta", "Ta", "Ta", "Ta", "Ta", "Ta", "Ta", "Ta", "Ta", "Ta", "Ta", "Ta", "Ta", "Ta", "Ta", "Ta", "Ta", "Ta", "Ta", "Ta", "Ta", "Ta", "Ta", "Ta", "Ta", "Ta", "Ta", "Ta", "Ta", "Ta", "Ta", "Ta", "Ta", "Ta", "Ta", "Ta", "Ta", "Ta", "Ta", "Ta", "Ta", "Ta", "Ta", "Ta", "Ta", "Ta", "Ta", "Ta", "Ta", "Ta", "Ta"], "cell": [[9.348517, 0.0, 0.0], [0.0, 5.481054, 0.0], [0.0, 0.0, 28.438871]], "positions": [[5.856869, 3.266519, 21.989456], [8.193802, 1.682463, 22.138697], [5.856869, 0.274249, 23.255242], [8.188651, 4.205133, 23.775163], [5.856869, 2.748867, 24.612243], [8.195372, 1.249428, 25.242262], [5.856869, 5.244248, 25.957283], [8.196548, 3.760798, 26.680923], [5.856869, 2.265318, 27.381147], [8.175675, 0.757713, 28.069724], [1.182611, 4.711988, 0.297881], [3.592198, 3.306284, 1.043428], [1.182611, 1.792375, 1.822317], [3.591831, 0.241957, 2.485103], [1.182611, 4.357804, 3.32791], [3.531889, 2.791422, 3.859146], [1.182611, 1.373706, 4.826958], [3.526476, 5.264075, 5.209089], [1.182611, 3.863629, 6.370212], [3.538241, 2.273292, 6.484322], [5.856869, 0.550545, 20.65198], [3.519949, 4.444649, 20.568148], [5.856869, 3.044063, 19.385876], [3.520332, 1.480086, 18.902194], [5.856869, 0.031038, 18.035322], [3.520437, 3.993995, 17.435717], [5.856869, 2.517084, 16.683653], [3.520524, 1.022484, 15.992818], [5.856869, 5.00056, 15.288577], [3.520563, 3.514394, 14.583802], [5.856869, 2.006593, 13.8908], [3.520762, 0.521487, 13.186036], [5.856869, 4.498017, 12.48067], [3.520925, 3.006464, 11.790504], [5.856869, 1.527996, 11.040642], [3.521327, 5.495489, 10.440433], [5.856869, 4.040635, 9.56292], [3.516118, 2.486757, 9.088118], [5.856869, 1.083091, 7.899223], [3.523516, 4.98874, 7.826893], [1.182611, 3.268707, 21.983205], [3.519936, 1.682463, 22.138697], [1.182611, 0.270832, 23.248332], [3.525087, 4.205133, 23.775163], [1.182611, 2.744657, 24.588232], [3.518366, 1.249428, 25.242262], [1.182611, 5.235938, 25.974382], [3.51719, 3.760798, 26.680923], [1.182611, 2.246822, 27.29879], [3.538064, 0.757713, 28.069724], [5.856869, 4.791371, 0.334217], [8.12154, 3.306284, 1.043428], [5.856869, 1.76797, 1.760472], [8.121907, 0.241957, 2.485103], [5.856869, 4.244298, 3.213234], [8.18185, 2.791422, 3.859146], [5.856869, 1.3189, 4.663134], [8.187262, 5.264075, 5.209089], [5.856869, 3.854342, 6.313355], [8.175497, 2.273292, 6.484322], [1.182611, 0.551905, 20.645173], [8.193789, 4.444649, 20.568148], [1.182611, 3.044721, 19.380487], [8.193406, 1.480086, 18.902194], [1.182611, 0.031125, 18.032191], [8.193301, 3.993995, 17.435717], [1.182611, 2.51716, 16.681795], [8.193214, 1.022484, 15.992818], [1.182611, 5.000473, 15.288034], [8.193175, 3.514394, 14.583802], [1.182611, 2.006527, 13.8924], [8.192976, 0.521487, 13.186036], [1.182611, 4.497872, 12.485558], [8.192813, 3.006464, 11.790504], [1.182611, 1.528847, 11.044637], [8.192411, 5.495489, 10.440433], [1.182611, 4.049625, 9.580434], [8.19762, 2.486757, 9.088118], [1.182611, 1.093691, 7.933274], [8.190222, 4.98874, 7.826893]]}, "relaxed_by_dft_angstrom": {"symbols": ["Ta", "Ta", "Ta", "Ta", "Ta", "Ta", "Ta", "Ta", "Ta", "Ta", "Ta", "Ta", "Bi", "Ta", "Ta", "Ta", "Ta", "Ta", "Ta", "Ta", "Ta", "Ta", "Ta", "Ta", "Ta", "Ta", "Ta", "Ta", "Ta", "Ta", "Ta", "Ta", "Ta", "Ta", "Ta", "Ta", "Ta", "Ta", "Ta", "Ta", "Ta", "Ta", "Ta", "Ta", "Ta", "Ta", "Ta", "Ta", "Ta", "Ta", "Ta", "Ta", "Ta", "Ta", "Ta", "Ta", "Ta", "Ta", "Ta", "Ta", "Ta", "Ta", "Ta", "Ta", "Ta", "Ta", "Ta", "Ta", "Ta", "Ta", "Ta", "Ta", "Ta", "Ta", "Ta", "Ta", "Ta", "Ta", "Ta", "Ta"], "cell": [[9.348517, 0.0, 0.0], [0.0, 5.481054, 0.0], [0.0, 0.0, 28.438871]], "positions": [[5.856869, 3.261221, 21.975591], [8.192378, 1.678625, 22.147115], [5.856869, 0.263873, 23.255663], [8.187944, 4.198897, 23.77081], [5.856869, 2.748353, 24.605759], [8.192521, 1.247185, 25.238554], [5.856869, 5.230612, 25.950127], [8.191701, 3.744126, 26.671432], [5.856869, 2.250816, 27.383236], [8.180436, 0.754094, 28.072681], [1.182611, 4.703977, 0.294189], [3.590216, 3.316728, 1.045582], [1.182611, 1.78078, 1.80237], [3.591532, 0.246891, 2.494144], [1.182611, 4.348144, 3.284374], [3.515289, 2.792738, 3.856673], [1.182611, 1.345129, 4.79468], [3.522475, 5.275892, 5.208797], [1.182611, 3.853986, 6.326608], [3.533647, 2.275066, 6.48852], [5.856869, 0.544371, 20.653962], [3.521372, 4.43615, 20.561351], [5.856869, 3.039156, 19.378451], [3.518419, 1.476154, 18.909327], [5.856869, 0.029316, 18.036104], [3.519981, 3.9924, 17.434896], [5.856869, 2.515875, 16.682714], [3.518715, 1.023484, 15.995012], [5.856869, 5.001954, 15.290641], [3.518229, 3.518486, 14.586119], [5.856869, 2.013545, 13.892256], [3.518552, 0.52911, 13.186447], [5.856869, 4.506815, 12.484898], [3.519272, 3.016468, 11.792988], [5.856869, 1.540194, 11.046378], [3.518694, 5.506505, 10.439818], [5.856869, 4.057557, 9.574024], [3.519471, 2.491898, 9.089562], [5.856869, 1.092693, 7.922994], [3.525133, 4.990719, 7.82387], [1.182611, 3.257713, 21.989878], [3.521361, 1.678625, 22.147115], [1.182611, 0.267642, 23.259473], [3.525795, 4.198897, 23.77081], [1.182611, 2.741036, 24.589595], [3.521217, 1.247185, 25.238554], [1.182611, 5.229068, 25.982356], [3.522037, 3.744126, 26.671432], [1.182611, 2.250833, 27.281483], [3.533302, 0.754094, 28.072681], [5.856869, 4.784503, 0.333219], [8.123522, 3.316728, 1.045582], [5.856869, 1.776979, 1.77023], [8.122206, 0.246891, 2.494144], [5.856869, 4.25686, 3.232377], [8.198449, 2.792738, 3.856673], [5.856869, 1.331876, 4.683399], [8.191263, 5.275892, 5.208797], [5.856869, 3.862354, 6.342316], [8.180091, 2.275066, 6.48852], [1.182611, 0.536594, 20.654755], [8.192367, 4.43615, 20.561351], [1.182611, 3.042822, 19.387775], [8.195319, 1.476154, 18.909327], [1.182611, 0.027518, 18.040467], [8.193757, 3.9924, 17.434896], [1.182611, 2.514443, 16.686615], [8.195023, 1.023484, 15.995012], [1.182611, 5.003031, 15.293245], [8.19551, 3.518486, 14.586119], [1.182611, 2.012121, 13.894102], [8.195186, 0.52911, 13.186447], [1.182611, 4.505389, 12.484084], [8.194467, 3.016468, 11.792988], [1.182611, 1.54, 11.04462], [8.195044, 5.506505, 10.439818], [1.182611, 4.055796, 9.570977], [8.194268, 2.491898, 9.089562], [1.182611, 1.090155, 7.923307], [8.188605, 4.990719, 7.82387]]}}, {"cell": "clean Σ5(310) tilt boundary", "k_mesh": [3, 3, 2], "energy_eV": -1073966.1591123475, "stress_GPa": [[4.445, -0.6152, -0.0], [-0.6152, 2.4712, -0.0], [-0.0, -0.0, -0.3537]], "total_site_moment_bohr_magnetons": 0.0, "start_made_by": "relaxation in the learned potential PET-OMat", "start_angstrom": {"symbols": ["Ta", "Ta", "Ta", "Ta", "Ta", "Ta", "Ta", "Ta", "Ta", "Ta", "Ta", "Ta", "Ta", "Ta", "Ta", "Ta", "Ta", "Ta", "Ta", "Ta", "Ta", "Ta", "Ta", "Ta", "Ta", "Ta", "Ta", "Ta", "Ta", "Ta", "Ta", "Ta", "Ta", "Ta", "Ta", "Ta", "Ta", "Ta", "Ta", "Ta", "Ta", "Ta", "Ta", "Ta", "Ta", "Ta", "Ta", "Ta", "Ta", "Ta", "Ta", "Ta", "Ta", "Ta", "Ta", "Ta", "Ta", "Ta", "Ta", "Ta", "Ta", "Ta", "Ta", "Ta", "Ta", "Ta", "Ta", "Ta", "Ta", "Ta", "Ta", "Ta", "Ta", "Ta", "Ta", "Ta", "Ta", "Ta", "Ta", "Ta", "Ta", "Ta", "Ta", "Ta", "Ta", "Ta", "Ta", "Ta", "Ta", "Ta", "Ta", "Ta", "Ta", "Ta", "Ta", "Ta", "Ta", "Ta", "Ta", "Ta", "Ta", "Ta", "Ta", "Ta", "Ta", "Ta", "Ta", "Ta"], "cell": [[9.9156, 0.0, 0.0], [0.0, 10.45196, 0.0], [0.0, 0.0, 19.384134]], "positions": [[1.905677, 3.169323, 15.113275], [3.270764, 1.072866, 16.340495], [3.306898, 4.195458, 17.277204], [1.675744, 2.128927, 18.342843], [9.922451, 0.007897, 19.390489], [3.295758, 3.112848, 1.054], [1.664604, 1.046316, 2.11964], [1.700738, 4.168909, 3.056348], [3.065825, 2.072451, 4.283569], [1.079377, 0.556333, 13.975636], [4.097064, 3.685856, 12.748415], [2.480598, 1.582468, 11.811707], [2.502044, 4.741917, 10.746067], [0.833151, 2.620887, 9.698422], [2.469458, 0.499858, 8.650776], [2.490904, 3.659306, 7.585136], [0.874438, 1.555919, 6.648428], [3.892125, 4.685441, 5.421208], [3.558277, 8.395303, 15.113275], [4.923364, 6.298846, 16.340495], [4.959498, 9.421438, 17.277204], [3.328344, 7.354907, 18.342843], [1.659451, 5.233877, 19.390489], [4.948358, 8.338828, 1.054], [3.317204, 6.272296, 2.11964], [3.353338, 9.394889, 3.056348], [4.718425, 7.298431, 4.283569], [2.731977, 5.782313, 13.975636], [5.749664, 8.911836, 12.748415], [4.133198, 6.808448, 11.811707], [4.154644, 9.967897, 10.746067], [2.485751, 7.846867, 9.698422], [4.122058, 5.725838, 8.650776], [4.143504, 8.885286, 7.585136], [2.527038, 6.781899, 6.648428], [5.544725, 9.911421, 5.421208], [5.210877, 3.169323, 15.113275], [6.575964, 1.072866, 16.340495], [6.612098, 4.195458, 17.277204], [4.980944, 2.128927, 18.342843], [3.312051, 0.007897, 19.390489], [6.600958, 3.112848, 1.054], [4.969804, 1.046316, 2.11964], [5.005938, 4.168909, 3.056348], [6.371025, 2.072451, 4.283569], [4.384577, 0.556333, 13.975636], [7.402264, 3.685856, 12.748415], [5.785798, 1.582468, 11.811707], [5.807244, 4.741917, 10.746067], [4.138351, 2.620887, 9.698422], [5.774658, 0.499858, 8.650776], [5.796104, 3.659306, 7.585136], [4.179638, 1.555919, 6.648428], [7.197325, 4.685441, 5.421208], [6.863477, 8.395303, 15.113275], [8.228564, 6.298846, 16.340495], [8.264698, 9.421438, 17.277204], [6.633544, 7.354907, 18.342843], [4.964651, 5.233877, 19.390489], [8.253558, 8.338828, 1.054], [6.622404, 6.272296, 2.11964], [6.658538, 9.394889, 3.056348], [8.023625, 7.298431, 4.283569], [6.037177, 5.782313, 13.975636], [9.054864, 8.911836, 12.748415], [7.438398, 6.808448, 11.811707], [7.459844, 9.967897, 10.746067], [5.790951, 7.846867, 9.698422], [7.427258, 5.725838, 8.650776], [7.448704, 8.885286, 7.585136], [5.832238, 6.781899, 6.648428], [8.849925, 9.911421, 5.421208], [8.516077, 3.169323, 15.113275], [9.881164, 1.072866, 16.340495], [9.917298, 4.195458, 17.277204], [8.286144, 2.128927, 18.342843], [6.617251, 0.007897, 19.390489], [9.906158, 3.112848, 1.054], [8.275004, 1.046316, 2.11964], [8.311138, 4.168909, 3.056348], [9.676225, 2.072451, 4.283569], [7.689777, 0.556333, 13.975636], [0.791864, 3.685856, 12.748415], [9.090998, 1.582468, 11.811707], [9.112444, 4.741917, 10.746067], [7.443551, 2.620887, 9.698422], [9.079858, 0.499858, 8.650776], [9.101304, 3.659306, 7.585136], [7.484838, 1.555919, 6.648428], [0.586925, 4.685441, 5.421208], [0.253077, 8.395303, 15.113275], [1.618164, 6.298846, 16.340495], [1.654298, 9.421438, 17.277204], [0.023144, 7.354907, 18.342843], [8.269851, 5.233877, 19.390489], [1.643158, 8.338828, 1.054], [9.927604, 6.272296, 2.11964], [0.048138, 9.394889, 3.056348], [1.413225, 7.298431, 4.283569], [9.342377, 5.782313, 13.975636], [2.444464, 8.911836, 12.748415], [0.827998, 6.808448, 11.811707], [0.849444, 9.967897, 10.746067], [9.096151, 7.846867, 9.698422], [0.816858, 5.725838, 8.650776], [0.838304, 8.885286, 7.585136], [9.137438, 6.781899, 6.648428], [2.239525, 9.911421, 5.421208]]}, "relaxed_by_dft_angstrom": {"symbols": ["Ta", "Ta", "Ta", "Ta", "Ta", "Ta", "Ta", "Ta", "Ta", "Ta", "Ta", "Ta", "Ta", "Ta", "Ta", "Ta", "Ta", "Ta", "Ta", "Ta", "Ta", "Ta", "Ta", "Ta", "Ta", "Ta", "Ta", "Ta", "Ta", "Ta", "Ta", "Ta", "Ta", "Ta", "Ta", "Ta", "Ta", "Ta", "Ta", "Ta", "Ta", "Ta", "Ta", "Ta", "Ta", "Ta", "Ta", "Ta", "Ta", "Ta", "Ta", "Ta", "Ta", "Ta", "Ta", "Ta", "Ta", "Ta", "Ta", "Ta", "Ta", "Ta", "Ta", "Ta", "Ta", "Ta", "Ta", "Ta", "Ta", "Ta", "Ta", "Ta", "Ta", "Ta", "Ta", "Ta", "Ta", "Ta", "Ta", "Ta", "Ta", "Ta", "Ta", "Ta", "Ta", "Ta", "Ta", "Ta", "Ta", "Ta", "Ta", "Ta", "Ta", "Ta", "Ta", "Ta", "Ta", "Ta", "Ta", "Ta", "Ta", "Ta", "Ta", "Ta", "Ta", "Ta", "Ta", "Ta"], "cell": [[9.9156, 0.0, 0.0], [0.0, 10.45196, 0.0], [0.0, 0.0, 19.384134]], "positions": [[1.894236, 3.07881, 15.076923], [3.283706, 1.064273, 16.367725], [3.313852, 4.16955, 17.258926], [1.668382, 2.124021, 18.364263], [9.922451, 0.007897, 19.390489], [3.30312, 3.117753, 1.03258], [1.65765, 1.072225, 2.137918], [1.687796, 4.177501, 3.029118], [3.077266, 2.162964, 4.31992], [1.067936, 0.46582, 14.011987], [4.110006, 3.677263, 12.721185], [2.487552, 1.55656, 11.829985], [2.494682, 4.737011, 10.724647], [0.833151, 2.620887, 9.698422], [2.47682, 0.504763, 8.672196], [2.48395, 3.685215, 7.566859], [0.861496, 1.564511, 6.675658], [3.903566, 4.775954, 5.384856], [3.546836, 8.30479, 15.076923], [4.936306, 6.290253, 16.367725], [4.966452, 9.39553, 17.258926], [3.320982, 7.350001, 18.364263], [1.659451, 5.233877, 19.390489], [4.95572, 8.343733, 1.03258], [3.31025, 6.298205, 2.137918], [3.340396, 9.403481, 3.029118], [4.729866, 7.388944, 4.31992], [2.720536, 5.6918, 14.011987], [5.762606, 8.903243, 12.721185], [4.140152, 6.78254, 11.829985], [4.147282, 9.962991, 10.724647], [2.485751, 7.846867, 9.698422], [4.12942, 5.730743, 8.672196], [4.13655, 8.911195, 7.566859], [2.514096, 6.790491, 6.675658], [5.556166, 10.001934, 5.384856], [5.199436, 3.07881, 15.076923], [6.588906, 1.064273, 16.367725], [6.619052, 4.16955, 17.258926], [4.973582, 2.124021, 18.364263], [3.312051, 0.007897, 19.390489], [6.60832, 3.117753, 1.03258], [4.96285, 1.072225, 2.137918], [4.992996, 4.177501, 3.029118], [6.382466, 2.162964, 4.31992], [4.373136, 0.46582, 14.011987], [7.415206, 3.677263, 12.721185], [5.792752, 1.55656, 11.829985], [5.799882, 4.737011, 10.724647], [4.138351, 2.620887, 9.698422], [5.78202, 0.504763, 8.672196], [5.78915, 3.685215, 7.566859], [4.166696, 1.564511, 6.675658], [7.208766, 4.775954, 5.384856], [6.852036, 8.30479, 15.076923], [8.241506, 6.290253, 16.367725], [8.271652, 9.39553, 17.258926], [6.626182, 7.350001, 18.364263], [4.964651, 5.233877, 19.390489], [8.26092, 8.343733, 1.03258], [6.61545, 6.298205, 2.137918], [6.645596, 9.403481, 3.029118], [8.035066, 7.388944, 4.31992], [6.025736, 5.6918, 14.011987], [9.067806, 8.903243, 12.721185], [7.445352, 6.78254, 11.829985], [7.452482, 9.962991, 10.724647], [5.790951, 7.846867, 9.698422], [7.43462, 5.730743, 8.672196], [7.44175, 8.911195, 7.566859], [5.819296, 6.790491, 6.675658], [8.861366, 10.001934, 5.384856], [8.504636, 3.07881, 15.076923], [9.894106, 1.064273, 16.367725], [9.924252, 4.16955, 17.258926], [8.278782, 2.124021, 18.364263], [6.617251, 0.007897, 19.390489], [9.91352, 3.117753, 1.03258], [8.26805, 1.072225, 2.137918], [8.298196, 4.177501, 3.029118], [9.687666, 2.162964, 4.31992], [7.678336, 0.46582, 14.011987], [0.804806, 3.677263, 12.721185], [9.097952, 1.55656, 11.829985], [9.105082, 4.737011, 10.724647], [7.443551, 2.620887, 9.698422], [9.08722, 0.504763, 8.672196], [9.09435, 3.685215, 7.566859], [7.471896, 1.564511, 6.675658], [0.598366, 4.775954, 5.384856], [0.241636, 8.30479, 15.076923], [1.631106, 6.290253, 16.367725], [1.661252, 9.39553, 17.258926], [0.015782, 7.350001, 18.364263], [8.269851, 5.233877, 19.390489], [1.65052, 8.343733, 1.03258], [9.92065, 6.298205, 2.137918], [0.035196, 9.403481, 3.029118], [1.424666, 7.388944, 4.31992], [9.330936, 5.6918, 14.011987], [2.457406, 8.903243, 12.721185], [0.834952, 6.78254, 11.829985], [0.842082, 9.962991, 10.724647], [9.096151, 7.846867, 9.698422], [0.82422, 5.730743, 8.672196], [0.83135, 8.911195, 7.566859], [9.124496, 6.790491, 6.675658], [2.250966, 10.001934, 5.384856]]}}, {"cell": "Σ5(310) tilt boundary with one Bi", "site": "in place of one Ta, 0.1 Å from site 2, 13 neighbours at 2.82–3.79 Å and the next at 4.43", "energy_from_the_grain_eV": -0.472, "k_mesh": [3, 3, 2], "energy_eV": -1076432.7347614442, "stress_GPa": [[3.1881, -0.3925, 0.2649], [-0.3925, 1.4078, 0.0511], [0.2649, 0.0511, -1.0269]], "total_site_moment_bohr_magnetons": 0.0, "start_made_by": "relaxation in the learned potential PET-OMat", "start_angstrom": {"symbols": ["Ta", "Ta", "Ta", "Ta", "Ta", "Ta", "Ta", "Ta", "Ta", "Ta", "Ta", "Ta", "Ta", "Ta", "Ta", "Ta", "Bi", "Ta", "Ta", "Ta", "Ta", "Ta", "Ta", "Ta", "Ta", "Ta", "Ta", "Ta", "Ta", "Ta", "Ta", "Ta", "Ta", "Ta", "Ta", "Ta", "Ta", "Ta", "Ta", "Ta", "Ta", "Ta", "Ta", "Ta", "Ta", "Ta", "Ta", "Ta", "Ta", "Ta", "Ta", "Ta", "Ta", "Ta", "Ta", "Ta", "Ta", "Ta", "Ta", "Ta", "Ta", "Ta", "Ta", "Ta", "Ta", "Ta", "Ta", "Ta", "Ta", "Ta", "Ta", "Ta", "Ta", "Ta", "Ta", "Ta", "Ta", "Ta", "Ta", "Ta", "Ta", "Ta", "Ta", "Ta", "Ta", "Ta", "Ta", "Ta", "Ta", "Ta", "Ta", "Ta", "Ta", "Ta", "Ta", "Ta", "Ta", "Ta", "Ta", "Ta", "Ta", "Ta", "Ta", "Ta", "Ta", "Ta", "Ta", "Ta"], "cell": [[9.9156, 0.0, 0.0], [0.0, 10.45196, 0.0], [0.0, 0.0, 19.384134]], "positions": [[1.904394, 3.073833, 15.085585], [3.287375, 1.062192, 16.377579], [3.317695, 4.169135, 17.266613], [1.67419, 2.125532, 18.360492], [9.930924, 0.007381, 19.380697], [3.316833, 3.11898, 1.050828], [1.648879, 1.093347, 2.14111], [1.710108, 4.138051, 3.079317], [3.38828, 2.113815, 4.184892], [1.069101, 0.467067, 14.026434], [4.096264, 3.674088, 12.732716], [2.469915, 1.554973, 11.83657], [2.476178, 4.72593, 10.729117], [0.814765, 2.62132, 9.740981], [2.525904, 0.453419, 8.778574], [2.478008, 3.742823, 7.577461], [0.819677, 1.494221, 6.664564], [3.831138, 4.832764, 5.370922], [3.553992, 8.301238, 15.088107], [4.938346, 6.286149, 16.374553], [4.971357, 9.391641, 17.258906], [3.324949, 7.34538, 18.366419], [1.667095, 5.233244, 19.388379], [4.970368, 8.334088, 1.01865], [3.316443, 6.276621, 2.148746], [3.347668, 9.435062, 2.9782], [4.624815, 7.480371, 4.359903], [2.720156, 5.686657, 14.026553], [5.755241, 8.896662, 12.745626], [4.12809, 6.771529, 11.84529], [4.146778, 9.946602, 10.771521], [2.474049, 7.847805, 9.723749], [4.13476, 5.745763, 8.688408], [4.163343, 8.893832, 7.588402], [2.49522, 6.821096, 6.712227], [5.528045, 10.083982, 5.364771], [5.194428, 3.082924, 15.083092], [6.589551, 1.063428, 16.365491], [6.622264, 4.168447, 17.256948], [4.978774, 2.127741, 18.35702], [3.310701, 0.006947, 19.380388], [6.610522, 3.126688, 1.007039], [5.021992, 1.060929, 2.097869], [5.023839, 4.174882, 3.05927], [6.540773, 2.133662, 4.24545], [4.35217, 0.474828, 14.020988], [7.404767, 3.676046, 12.73809], [5.780779, 1.56004, 11.856069], [5.784179, 4.732287, 10.741459], [4.119087, 2.62785, 9.711511], [5.768526, 0.515808, 8.700629], [5.758287, 3.703617, 7.573089], [4.15616, 1.579595, 6.720538], [7.311046, 4.738375, 5.433881], [6.857387, 8.299839, 15.088416], [8.244647, 6.285367, 16.377255], [8.276949, 9.394395, 17.256272], [6.629275, 7.348267, 18.365629], [4.963453, 5.235158, 19.393712], [8.270056, 8.33421, 1.028087], [6.592711, 6.315895, 2.145364], [6.661906, 9.362365, 3.039452], [8.130896, 7.355055, 4.299538], [6.018758, 5.694036, 14.022083], [9.058879, 8.890095, 12.752663], [7.439645, 6.772957, 11.844605], [7.422968, 9.945945, 10.773676], [5.780396, 7.834148, 9.714175], [7.399535, 5.748729, 8.688072], [7.423058, 8.934734, 7.574295], [5.828585, 6.782264, 6.643447], [8.723624, 10.013886, 5.297152], [8.50546, 3.080544, 15.083884], [9.896244, 1.063509, 16.367521], [9.933586, 4.166195, 17.260016], [8.286674, 2.127184, 18.348065], [6.626116, 0.001447, 19.370379], [9.940955, 3.122887, 1.030049], [8.286096, 1.053762, 2.093473], [8.262263, 4.230616, 2.977454], [9.669212, 2.284274, 4.16545], [7.679825, 0.46955, 14.02487], [0.792665, 3.676237, 12.744981], [9.088288, 1.553011, 11.84467], [9.095807, 4.727651, 10.736456], [7.419032, 2.628779, 9.727667], [9.008932, 0.474727, 8.785822], [9.05464, 3.748247, 7.619332], [7.439856, 1.589896, 6.714247], [0.459865, 4.944632, 5.33515], [0.246102, 8.300217, 15.090127], [1.637381, 6.286015, 16.374819], [1.666097, 9.393377, 17.261023], [0.020587, 7.347677, 18.36428], [8.276956, 5.234062, 19.377558], [1.645074, 8.337278, 1.020396], [9.950498, 6.293434, 2.127562], [0.046678, 9.411808, 3.021115], [1.464358, 7.408202, 4.313009], [9.32275, 5.693774, 14.023921], [2.444258, 8.887521, 12.753923], [0.827277, 6.772637, 11.850539], [0.834329, 9.949158, 10.762107], [9.089519, 7.8588, 9.714382], [0.814327, 5.734605, 8.699542], [0.82078, 8.939854, 7.59085], [9.112622, 6.84667, 6.730386], [2.442938, 9.864891, 5.41502]]}, "relaxed_by_dft_angstrom": {"symbols": ["Ta", "Ta", "Ta", "Ta", "Ta", "Ta", "Ta", "Ta", "Ta", "Ta", "Ta", "Ta", "Ta", "Ta", "Ta", "Ta", "Bi", "Ta", "Ta", "Ta", "Ta", "Ta", "Ta", "Ta", "Ta", "Ta", "Ta", "Ta", "Ta", "Ta", "Ta", "Ta", "Ta", "Ta", "Ta", "Ta", "Ta", "Ta", "Ta", "Ta", "Ta", "Ta", "Ta", "Ta", "Ta", "Ta", "Ta", "Ta", "Ta", "Ta", "Ta", "Ta", "Ta", "Ta", "Ta", "Ta", "Ta", "Ta", "Ta", "Ta", "Ta", "Ta", "Ta", "Ta", "Ta", "Ta", "Ta", "Ta", "Ta", "Ta", "Ta", "Ta", "Ta", "Ta", "Ta", "Ta", "Ta", "Ta", "Ta", "Ta", "Ta", "Ta", "Ta", "Ta", "Ta", "Ta", "Ta", "Ta", "Ta", "Ta", "Ta", "Ta", "Ta", "Ta", "Ta", "Ta", "Ta", "Ta", "Ta", "Ta", "Ta", "Ta", "Ta", "Ta", "Ta", "Ta", "Ta", "Ta"], "cell": [[9.9156, 0.0, 0.0], [0.0, 10.45196, 0.0], [0.0, 0.0, 19.384134]], "positions": [[2.026355, 3.022358, 15.081244], [3.328761, 1.056195, 16.423771], [3.320641, 4.21963, 17.285951], [1.693973, 2.155649, 18.377039], [9.956811, 0.045267, 19.398936], [3.346614, 3.142782, 1.073284], [1.676407, 1.127465, 2.150687], [1.763328, 4.171867, 3.109217], [3.464317, 2.095936, 4.162491], [1.070922, 0.474778, 14.008516], [4.099184, 3.631452, 12.709467], [2.414064, 1.57136, 11.807665], [2.444992, 4.705809, 10.734312], [0.789576, 2.593269, 9.728338], [2.491928, 0.415566, 8.767389], [2.4293, 3.716426, 7.553743], [0.805527, 1.44257, 6.661717], [3.762289, 4.828431, 5.372277], [3.490939, 8.321109, 15.096246], [4.952592, 6.312315, 16.353602], [5.021616, 9.391662, 17.231178], [3.345726, 7.377557, 18.342546], [1.701189, 5.249254, 19.384422], [5.002592, 8.364245, 1.022678], [3.35653, 6.290944, 2.122651], [3.371625, 9.494931, 2.9803], [4.595843, 7.478016, 4.322064], [2.812463, 5.631658, 14.040054], [5.70565, 8.905174, 12.811696], [4.115736, 6.76584, 11.836566], [4.144431, 9.925054, 10.794845], [2.450016, 7.80722, 9.726823], [4.114419, 5.715357, 8.66748], [4.156835, 8.850795, 7.616349], [2.467666, 6.836772, 6.714524], [5.498903, 10.050718, 5.398512], [5.110444, 3.14858, 15.128476], [6.584101, 1.0915, 16.333913], [6.621953, 4.197382, 17.271482], [5.019673, 2.15789, 18.358338], [3.346526, 0.029622, 19.377785], [6.633954, 3.145082, 1.023604], [5.070841, 1.070747, 2.077832], [5.080872, 4.218614, 3.098914], [6.611004, 2.083033, 4.202877], [4.200049, 0.540121, 13.982879], [7.387589, 3.658187, 12.70985], [5.773251, 1.531694, 11.86456], [5.761363, 4.704609, 10.717678], [4.086356, 2.603296, 9.700871], [5.735047, 0.487802, 8.701175], [5.711894, 3.672635, 7.541878], [4.095902, 1.559395, 6.72328], [7.342699, 4.666545, 5.44465], [6.982142, 8.245935, 15.082599], [8.287555, 6.273056, 16.428197], [8.276346, 9.445999, 17.282517], [6.647284, 7.37832, 18.368478], [4.994545, 5.269788, 19.398233], [8.294866, 8.363869, 1.05025], [6.60507, 6.352947, 2.143699], [6.685884, 9.386879, 3.080406], [8.233193, 7.3227, 4.254058], [6.045868, 5.684458, 14.008755], [9.07334, 8.850929, 12.724338], [7.381466, 6.787816, 11.811247], [7.387386, 9.929511, 10.786633], [5.758017, 7.811685, 9.72163], [7.349856, 5.715554, 8.671392], [7.378838, 8.904163, 7.586332], [5.820524, 6.755621, 6.60458], [8.644989, 10.012536, 5.291427], [8.441531, 3.106073, 15.090102], [9.908466, 1.093173, 16.360248], [9.985404, 4.166255, 17.235937], [8.309054, 2.15988, 18.343972], [6.661408, 0.025462, 19.373749], [9.983156, 3.149563, 1.051063], [8.335964, 1.06086, 2.110755], [8.290508, 4.293052, 2.967796], [9.618025, 2.327173, 4.219965], [7.775328, 0.41058, 14.041115], [0.737097, 3.687028, 12.81906], [9.078119, 1.547985, 11.837699], [9.088894, 4.70874, 10.74201], [7.400934, 2.594556, 9.714582], [8.98019, 0.429477, 8.762237], [9.045395, 3.703408, 7.624269], [7.392573, 1.586866, 6.718428], [0.419296, 4.969279, 5.330479], [0.146028, 8.378659, 15.140649], [1.629881, 6.319052, 16.337028], [1.665761, 9.423125, 17.270327], [0.061447, 7.37997, 18.361883], [8.310377, 5.254806, 19.375607], [1.672484, 8.376534, 1.026754], [10.007161, 6.30756, 2.096792], [0.103656, 9.431751, 3.045715], [1.532882, 7.364664, 4.255943], [9.156421, 5.770324, 13.98337], [2.422014, 8.875797, 12.732836], [0.827647, 6.732158, 11.866428], [0.813332, 9.930098, 10.747496], [9.067983, 7.824148, 9.714482], [0.793326, 5.695791, 8.691145], [0.782119, 8.902591, 7.58342], [9.037638, 6.812333, 6.753744], [2.487017, 9.80846, 5.455141]]}}, {"cell": "Σ5(310) tilt boundary with one Bi", "site": "in place of one Ta, 0.3 Å from site 1, with like sites only 2.94 Å apart, 10 neighbours at 2.80–3.31 Å and the next at 3.52", "energy_from_the_grain_eV": -0.307, "k_mesh": [3, 3, 2], "energy_eV": -1076432.5660627377, "stress_GPa": [[3.1763, -0.3005, -0.1022], [-0.3005, 1.5043, -0.0043], [-0.1022, -0.0043, -1.1215]], "total_site_moment_bohr_magnetons": 0.0, "start_made_by": "relaxation in the learned potential PET-OMat", "start_angstrom": {"symbols": ["Ta", "Ta", "Ta", "Ta", "Ta", "Ta", "Ta", "Ta", "Ta", "Ta", "Ta", "Ta", "Ta", "Ta", "Ta", "Ta", "Ta", "Ta", "Ta", "Ta", "Ta", "Ta", "Ta", "Ta", "Ta", "Ta", "Ta", "Ta", "Ta", "Ta", "Ta", "Ta", "Ta", "Ta", "Ta", "Ta", "Ta", "Ta", "Ta", "Ta", "Ta", "Ta", "Ta", "Ta", "Ta", "Ta", "Ta", "Ta", "Ta", "Ta", "Ta", "Ta", "Ta", "Ta", "Ta", "Ta", "Ta", "Ta", "Ta", "Ta", "Ta", "Ta", "Ta", "Ta", "Ta", "Ta", "Ta", "Ta", "Ta", "Ta", "Ta", "Ta", "Ta", "Ta", "Ta", "Ta", "Ta", "Ta", "Ta", "Ta", "Ta", "Ta", "Ta", "Ta", "Ta", "Ta", "Ta", "Ta", "Ta", "Ta", "Ta", "Ta", "Ta", "Ta", "Ta", "Ta", "Ta", "Ta", "Ta", "Bi", "Ta", "Ta", "Ta", "Ta", "Ta", "Ta", "Ta", "Ta"], "cell": [[9.9156, 0.0, 0.0], [0.0, 10.45196, 0.0], [0.0, 0.0, 19.384134]], "positions": [[2.02543, 2.957019, 15.037571], [3.299923, 1.070789, 16.40892], [3.301244, 4.204243, 17.257254], [1.659046, 2.148983, 18.387856], [9.904317, 0.032794, 19.424447], [3.292906, 3.137973, 1.04565], [1.638628, 1.097974, 2.155145], [1.680964, 4.191671, 3.035634], [3.074695, 2.1786, 4.3356], [1.078506, 0.404184, 14.022481], [4.159506, 3.6147, 12.67614], [2.506826, 1.517682, 11.828467], [2.503329, 4.704124, 10.716219], [0.846642, 2.604416, 9.713603], [2.489186, 0.497916, 8.673499], [2.495791, 3.668983, 7.560161], [0.879398, 1.549488, 6.6646], [3.913388, 4.781395, 5.390354], [3.521028, 8.28612, 15.108654], [4.952664, 6.311781, 16.414212], [4.921195, 9.436138, 17.310739], [3.278616, 7.353271, 18.375154], [1.64474, 5.245927, 19.392737], [4.935779, 8.3594, 1.051628], [3.29336, 6.312343, 2.147563], [3.321776, 9.427852, 3.021166], [4.67721, 7.436265, 4.338305], [2.957727, 5.558162, 14.06973], [5.789295, 8.870361, 12.720075], [4.143139, 6.772945, 11.782876], [4.165229, 9.95524, 10.724325], [2.520117, 7.845194, 9.660778], [4.147265, 5.710168, 8.644818], [4.162248, 8.895176, 7.553004], [2.521681, 6.780059, 6.669014], [5.559058, 10.017041, 5.391533], [5.170847, 3.140315, 15.088778], [6.577419, 1.108092, 16.372256], [6.637604, 4.194253, 17.275781], [4.974227, 2.164997, 18.387906], [3.291641, 0.03095, 19.412494], [6.597326, 3.13898, 1.048629], [4.953471, 1.094043, 2.155958], [4.985086, 4.19538, 3.035872], [6.374894, 2.185129, 4.335512], [4.37247, 0.432346, 14.038078], [7.362275, 3.645414, 12.706327], [5.821267, 1.509078, 11.828492], [5.815715, 4.716024, 10.686081], [4.154013, 2.604097, 9.687208], [5.804345, 0.498, 8.672188], [5.806888, 3.672487, 7.554543], [4.179099, 1.562248, 6.679554], [7.27138, 4.750986, 5.409064], [6.660495, 8.425069, 15.217623], [8.183512, 6.334065, 16.446741], [8.232164, 9.430746, 17.316232], [6.59119, 7.382539, 18.424072], [4.947578, 5.251711, 19.418321], [8.246233, 8.363177, 1.065075], [6.594053, 6.322717, 2.160305], [6.635619, 9.41686, 3.046766], [8.041176, 7.398798, 4.326857], [5.918236, 5.778476, 13.977511], [9.076137, 8.877353, 12.703676], [7.394197, 6.781638, 11.701186], [7.481781, 9.946243, 10.719936], [5.795425, 7.851095, 9.655009], [7.451378, 5.716871, 8.65644], [7.458883, 8.9035, 7.55024], [5.841212, 6.772374, 6.642624], [8.874098, 10.005513, 5.392789], [8.513617, 2.982158, 15.084859], [9.890519, 1.069327, 16.384447], [9.945624, 4.172816, 17.267954], [8.269906, 2.15166, 18.385684], [6.606437, 0.043651, 19.428576], [9.907519, 3.137492, 1.041143], [8.256988, 1.091561, 2.159413], [8.289763, 4.203259, 3.024101], [9.652089, 2.202667, 4.34413], [7.728088, 0.417325, 14.047034], [0.868752, 3.642008, 12.745419], [9.124409, 1.552684, 11.856053], [9.114816, 4.698938, 10.707227], [7.470404, 2.605079, 9.70836], [9.110224, 0.498734, 8.671599], [9.120107, 3.662366, 7.569987], [7.488671, 1.559425, 6.675222], [0.615627, 4.77214, 5.398373], [0.082092, 8.473414, 15.211828], [1.661731, 6.303439, 16.346677], [1.633211, 9.408174, 17.277952], [-0.010421, 7.352763, 18.357937], [8.258584, 5.256, 19.40362], [1.624228, 8.35326, 1.037398], [9.909516, 6.315032, 2.143814], [0.029515, 9.416704, 3.036925], [1.421774, 7.397186, 4.324729], [9.248571, 5.757037, 13.926904], [2.473931, 8.870826, 12.710764], [0.930628, 6.778505, 11.723108], [0.860891, 9.936966, 10.727451], [9.123869, 7.840799, 9.669623], [0.838589, 5.716649, 8.676637], [0.84416, 8.906775, 7.55332], [9.141352, 6.782847, 6.668757], [2.29803, 9.983557, 5.402609]]}, "relaxed_by_dft_angstrom": {"symbols": ["Ta", "Ta", "Ta", "Ta", "Ta", "Ta", "Ta", "Ta", "Ta", "Ta", "Ta", "Ta", "Ta", "Ta", "Ta", "Ta", "Ta", "Ta", "Ta", "Ta", "Ta", "Ta", "Ta", "Ta", "Ta", "Ta", "Ta", "Ta", "Ta", "Ta", "Ta", "Ta", "Ta", "Ta", "Ta", "Ta", "Ta", "Ta", "Ta", "Ta", "Ta", "Ta", "Ta", "Ta", "Ta", "Ta", "Ta", "Ta", "Ta", "Ta", "Ta", "Ta", "Ta", "Ta", "Ta", "Ta", "Ta", "Ta", "Ta", "Ta", "Ta", "Ta", "Ta", "Ta", "Ta", "Ta", "Ta", "Ta", "Ta", "Ta", "Ta", "Ta", "Ta", "Ta", "Ta", "Ta", "Ta", "Ta", "Ta", "Ta", "Ta", "Ta", "Ta", "Ta", "Ta", "Ta", "Ta", "Ta", "Ta", "Ta", "Ta", "Ta", "Ta", "Ta", "Ta", "Ta", "Ta", "Ta", "Ta", "Bi", "Ta", "Ta", "Ta", "Ta", "Ta", "Ta", "Ta", "Ta"], "cell": [[9.9156, 0.0, 0.0], [0.0, 10.45196, 0.0], [0.0, 0.0, 19.384134]], "positions": [[2.028279, 2.98033, 15.08469], [3.32661, 1.059057, 16.411692], [3.309957, 4.200096, 17.289157], [1.684515, 2.133348, 18.388512], [9.926548, 0.017833, 19.423407], [3.291898, 3.115018, 1.059233], [1.653031, 1.086564, 2.1622], [1.720073, 4.162925, 3.094006], [3.213, 2.09449, 4.288871], [0.945299, 0.529307, 13.94102], [4.15356, 3.62368, 12.686439], [2.48181, 1.543473, 11.813101], [2.47425, 4.720608, 10.733675], [0.823282, 2.637046, 9.708644], [2.455321, 0.512454, 8.684069], [2.453663, 3.702138, 7.547391], [0.877263, 1.563188, 6.659637], [4.012271, 4.735835, 5.408908], [3.658474, 8.245688, 15.084722], [4.977433, 6.25416, 16.414985], [4.966102, 9.419788, 17.308503], [3.309407, 7.343861, 18.374571], [1.671401, 5.236383, 19.401506], [4.968662, 8.338786, 1.069767], [3.289018, 6.305078, 2.162661], [3.329787, 9.427697, 3.0252], [4.67478, 7.429359, 4.336867], [2.953867, 5.566199, 14.076744], [5.765548, 8.881214, 12.724555], [4.097589, 6.808735, 11.796886], [4.12561, 9.96844, 10.735893], [2.502269, 7.85995, 9.662856], [4.117846, 5.715777, 8.635096], [4.140958, 8.88924, 7.567003], [2.521031, 6.766969, 6.636981], [5.434468, 10.070702, 5.377562], [5.129943, 3.176968, 15.118829], [6.587019, 1.101786, 16.355774], [6.662681, 4.16189, 17.285971], [4.997386, 2.140221, 18.378193], [3.316185, 0.008626, 19.404301], [6.621327, 3.120875, 1.041071], [5.00039, 1.047663, 2.133374], [4.986497, 4.195678, 3.002127], [6.314433, 2.202259, 4.327119], [4.34645, 0.450214, 14.011757], [7.292751, 3.617531, 12.760228], [5.791907, 1.508129, 11.813681], [5.793753, 4.732722, 10.703337], [4.125564, 2.626857, 9.688616], [5.793834, 0.509523, 8.67057], [5.817913, 3.669373, 7.571994], [4.144932, 1.600084, 6.714396], [7.279467, 4.733957, 5.427148], [6.723616, 8.425311, 15.206287], [8.217894, 6.276904, 16.445941], [8.235779, 9.418995, 17.345208], [6.630107, 7.350339, 18.417779], [4.964146, 5.240892, 19.423722], [8.253883, 8.333449, 1.07471], [6.618484, 6.306796, 2.161731], [6.679998, 9.388418, 3.105273], [8.173964, 7.316467, 4.281707], [5.889263, 5.837799, 13.923484], [9.053927, 8.87983, 12.691842], [7.328177, 6.828244, 11.671476], [7.458988, 9.964648, 10.709019], [5.751523, 7.876379, 9.644266], [7.425277, 5.721812, 8.664454], [7.420266, 8.936003, 7.524286], [5.837905, 6.782647, 6.642784], [8.970524, 9.961918, 5.404492], [8.626653, 2.962227, 15.083477], [9.918977, 1.003539, 16.397431], [9.975029, 4.160402, 17.285296], [8.285521, 2.130591, 18.388414], [6.628847, 0.017417, 19.426054], [9.932544, 3.121121, 1.062652], [8.253889, 1.082787, 2.166712], [8.294915, 4.202245, 3.029512], [9.640187, 2.197015, 4.340814], [7.743515, 0.458342, 14.016246], [0.832122, 3.6286, 12.788512], [9.078458, 1.591712, 11.822446], [9.092227, 4.716973, 10.728992], [7.447418, 2.61837, 9.70052], [9.086748, 0.511357, 8.653272], [9.104066, 3.657718, 7.574813], [7.48685, 1.54862, 6.636795], [0.492487, 4.833471, 5.38316], [0.069346, 8.548151, 15.220484], [1.674313, 6.303918, 16.347223], [1.68589, 9.376381, 17.264417], [0.030254, 7.334363, 18.345221], [8.281527, 5.233162, 19.393191], [1.652956, 8.337269, 1.031316], [9.960763, 6.266994, 2.123784], [0.030408, 9.41774, 3.002331], [1.364966, 7.41989, 4.324522], [9.157696, 5.836041, 13.846089], [2.420939, 8.899462, 12.772992], [0.915435, 6.808672, 11.729333], [0.845607, 9.959536, 10.740423], [9.092053, 7.863821, 9.665597], [0.829995, 5.727271, 8.685097], [0.854041, 8.899388, 7.570778], [9.107146, 6.814338, 6.708919], [2.314173, 9.965635, 5.424875]]}}, {"cell": "Σ5(310) tilt boundary with one Bi", "site": "in place of one Ta, 0.1 Å from site 3, 14 neighbours at 2.91–3.92 Å and the next at 4.51", "energy_from_the_grain_eV": -0.132, "k_mesh": [3, 3, 2], "energy_eV": -1076432.392564451, "stress_GPa": [[3.4518, -0.534, 0.1573], [-0.534, 1.6149, -0.1126], [0.1573, -0.1126, -1.0858]], "total_site_moment_bohr_magnetons": 0.0, "start_made_by": "relaxation in the learned potential PET-OMat", "start_angstrom": {"symbols": ["Ta", "Ta", "Ta", "Ta", "Ta", "Ta", "Ta", "Ta", "Ta", "Ta", "Ta", "Ta", "Ta", "Ta", "Ta", "Ta", "Ta", "Ta", "Ta", "Ta", "Ta", "Ta", "Ta", "Ta", "Ta", "Ta", "Ta", "Ta", "Ta", "Ta", "Ta", "Ta", "Ta", "Ta", "Ta", "Ta", "Ta", "Ta", "Ta", "Ta", "Ta", "Ta", "Ta", "Ta", "Ta", "Ta", "Ta", "Ta", "Ta", "Ta", "Ta", "Ta", "Ta", "Ta", "Ta", "Ta", "Ta", "Ta", "Ta", "Ta", "Ta", "Ta", "Ta", "Ta", "Ta", "Bi", "Ta", "Ta", "Ta", "Ta", "Ta", "Ta", "Ta", "Ta", "Ta", "Ta", "Ta", "Ta", "Ta", "Ta", "Ta", "Ta", "Ta", "Ta", "Ta", "Ta", "Ta", "Ta", "Ta", "Ta", "Ta", "Ta", "Ta", "Ta", "Ta", "Ta", "Ta", "Ta", "Ta", "Ta", "Ta", "Ta", "Ta", "Ta", "Ta", "Ta", "Ta", "Ta"], "cell": [[9.9156, 0.0, 0.0], [0.0, 10.45196, 0.0], [0.0, 0.0, 19.384134]], "positions": [[1.800365, 3.139022, 15.119096], [3.261123, 1.116917, 16.368333], [3.302898, 4.190051, 17.273325], [1.652479, 2.157892, 18.368966], [9.907369, 0.032972, 19.401081], [3.287381, 3.141471, 1.036912], [1.647191, 1.09805, 2.142785], [1.682941, 4.198492, 3.026437], [3.069319, 2.180007, 4.326084], [1.097825, 0.471702, 14.037602], [4.105456, 3.652063, 12.735366], [2.513135, 1.51804, 11.832193], [2.524665, 4.721184, 10.71354], [0.872657, 2.57239, 9.67896], [2.493843, 0.486312, 8.668055], [2.502345, 3.666125, 7.550495], [0.869482, 1.557374, 6.665696], [3.961509, 4.746684, 5.399634], [3.522004, 8.345774, 15.110147], [4.90741, 6.337945, 16.426034], [4.919515, 9.446979, 17.306047], [3.293441, 7.378834, 18.398411], [1.63926, 5.259298, 19.407116], [4.940879, 8.36635, 1.051043], [3.290954, 6.32777, 2.151658], [3.332556, 9.417792, 3.034354], [4.730557, 7.399218, 4.330615], [2.745833, 5.713666, 14.031478], [5.734359, 8.897815, 12.741341], [4.15413, 6.751709, 11.817235], [4.168182, 9.930218, 10.731314], [2.50261, 7.818308, 9.702735], [4.143279, 5.70951, 8.658091], [4.137518, 8.895261, 7.545417], [2.53132, 6.759773, 6.642858], [5.579289, 10.001447, 5.388778], [5.225835, 3.055369, 15.081925], [6.585075, 1.076454, 16.406848], [6.609748, 4.20573, 17.256091], [4.954193, 2.159124, 18.379511], [3.292793, 0.038363, 19.410224], [6.598248, 3.14318, 1.035101], [4.949563, 1.096164, 2.148397], [4.983621, 4.201449, 3.017477], [6.35652, 2.195198, 4.332836], [4.41302, 0.428162, 14.057804], [7.426747, 3.675972, 12.725529], [5.808736, 1.540531, 11.838392], [5.763613, 4.635963, 10.681311], [4.140992, 2.577417, 9.694061], [5.801222, 0.479449, 8.670021], [5.817844, 3.668302, 7.574664], [4.187326, 1.558832, 6.66867], [7.216222, 4.772195, 5.381488], [6.677087, 8.417803, 15.209829], [8.207831, 6.34216, 16.332694], [8.262133, 9.42007, 17.281716], [6.62012, 7.379828, 18.378111], [4.950943, 5.255889, 19.405888], [8.247093, 8.365268, 1.041003], [6.604864, 6.321092, 2.142275], [6.637321, 9.423474, 3.029072], [8.027871, 7.408856, 4.321339], [5.945689, 5.60516, 14.126338], [9.13263, 8.984753, 12.74662], [7.538109, 6.714959, 11.85239], [7.466016, 9.953619, 10.715116], [5.763131, 7.852045, 9.62845], [7.455019, 5.715661, 8.656603], [7.457587, 8.900241, 7.555776], [5.837102, 6.778522, 6.678235], [8.880816, 9.998128, 5.385022], [8.49473, 3.045895, 15.076966], [9.887833, 1.080408, 16.383536], [9.890713, 4.218822, 17.254981], [8.266936, 2.156337, 18.380545], [6.604275, 0.041123, 19.418246], [9.90043, 3.143592, 1.035389], [8.252657, 1.100979, 2.146419], [8.291484, 4.197382, 3.02454], [9.67744, 2.187278, 4.325775], [7.647994, 0.461806, 14.02901], [0.826783, 3.637582, 12.689131], [9.093305, 1.53091, 11.826257], [9.190329, 4.632427, 10.651866], [7.454377, 2.591982, 9.687689], [9.096905, 0.482174, 8.666969], [9.108352, 3.6734, 7.564537], [7.487141, 1.554217, 6.661088], [0.611488, 4.773237, 5.383456], [0.230026, 8.295637, 15.100745], [1.637156, 6.309452, 16.390367], [1.643678, 9.430821, 17.271069], [-0.014705, 7.37355, 18.366475], [8.255933, 5.258097, 19.398485], [1.633572, 8.367521, 1.042947], [9.907626, 6.320346, 2.141548], [0.027774, 9.431723, 3.02234], [1.38307, 7.425419, 4.331643], [9.541454, 5.559789, 14.149038], [2.462182, 8.861536, 12.720775], [0.856752, 6.769235, 11.822327], [0.859313, 9.94095, 10.727188], [9.18555, 7.863729, 9.603201], [0.857535, 5.710954, 8.649755], [0.859245, 8.893759, 7.532911], [9.126825, 6.77238, 6.668162], [2.2751, 10.00691, 5.394223]]}, "relaxed_by_dft_angstrom": {"symbols": ["Ta", "Ta", "Ta", "Ta", "Ta", "Ta", "Ta", "Ta", "Ta", "Ta", "Ta", "Ta", "Ta", "Ta", "Ta", "Ta", "Ta", "Ta", "Ta", "Ta", "Ta", "Ta", "Ta", "Ta", "Ta", "Ta", "Ta", "Ta", "Ta", "Ta", "Ta", "Ta", "Ta", "Ta", "Ta", "Ta", "Ta", "Ta", "Ta", "Ta", "Ta", "Ta", "Ta", "Ta", "Ta", "Ta", "Ta", "Ta", "Ta", "Ta", "Ta", "Ta", "Ta", "Ta", "Ta", "Ta", "Ta", "Ta", "Ta", "Ta", "Ta", "Ta", "Ta", "Ta", "Ta", "Bi", "Ta", "Ta", "Ta", "Ta", "Ta", "Ta", "Ta", "Ta", "Ta", "Ta", "Ta", "Ta", "Ta", "Ta", "Ta", "Ta", "Ta", "Ta", "Ta", "Ta", "Ta", "Ta", "Ta", "Ta", "Ta", "Ta", "Ta", "Ta", "Ta", "Ta", "Ta", "Ta", "Ta", "Ta", "Ta", "Ta", "Ta", "Ta", "Ta", "Ta", "Ta", "Ta"], "cell": [[9.9156, 0.0, 0.0], [0.0, 10.45196, 0.0], [0.0, 0.0, 19.384134]], "positions": [[1.758638, 3.1572, 15.125447], [3.231651, 1.092734, 16.336596], [3.314794, 4.153981, 17.264465], [1.654716, 2.133319, 18.355261], [9.906689, 0.006291, 19.396595], [3.294681, 3.117865, 1.02808], [1.675933, 1.045893, 2.127204], [1.670743, 4.196721, 2.987727], [2.988019, 2.206953, 4.324396], [1.09594, 0.466883, 14.031633], [4.107743, 3.693291, 12.762907], [2.533522, 1.538246, 11.849682], [2.533629, 4.747024, 10.726764], [0.880873, 2.590352, 9.679635], [2.503642, 0.513238, 8.668057], [2.531813, 3.671355, 7.572095], [0.845381, 1.597251, 6.70145], [3.974317, 4.733255, 5.417806], [3.499282, 8.363869, 15.149363], [4.898512, 6.299812, 16.426084], [4.891795, 9.443389, 17.345091], [3.29264, 7.353722, 18.408251], [1.633198, 5.239542, 19.410467], [4.923867, 8.33318, 1.063643], [3.297088, 6.309295, 2.156995], [3.358549, 9.382248, 3.093437], [4.858594, 7.315344, 4.285849], [2.66107, 5.777514, 13.988321], [5.76827, 8.923091, 12.718407], [4.149489, 6.785925, 11.819325], [4.167259, 9.960925, 10.724843], [2.495652, 7.850151, 9.69474], [4.135344, 5.733801, 8.665586], [4.105101, 8.939625, 7.523609], [2.536732, 6.768947, 6.649656], [5.702285, 9.94562, 5.412631], [5.310428, 3.022006, 15.062672], [6.58577, 1.031279, 16.41711], [6.61912, 4.185438, 17.26386], [4.94816, 2.136686, 18.37709], [3.291739, 0.015458, 19.417653], [6.606922, 3.11919, 1.05264], [4.924576, 1.086682, 2.168461], [4.974459, 4.190011, 3.024767], [6.357248, 2.193741, 4.338332], [4.436316, 0.432502, 14.035528], [7.42791, 3.665328, 12.73086], [5.785105, 1.587768, 11.820954], [5.758056, 4.662037, 10.685771], [4.136719, 2.605169, 9.690058], [5.79069, 0.507373, 8.650589], [5.80709, 3.673952, 7.578254], [4.213371, 1.550601, 6.622789], [7.093754, 4.84146, 5.354544], [6.580961, 8.444354, 15.235565], [8.193361, 6.337344, 16.313543], [8.270293, 9.381551, 17.264187], [6.62305, 7.355926, 18.363841], [4.956502, 5.228855, 19.399981], [8.253041, 8.344728, 1.028878], [6.637397, 6.270119, 2.1211], [6.617455, 9.417674, 2.986568], [7.942444, 7.438645, 4.323332], [5.983952, 5.628236, 14.127329], [9.100678, 8.998648, 12.784963], [7.532813, 6.726355, 11.839509], [7.478393, 9.988129, 10.722886], [5.761556, 7.880235, 9.628392], [7.461828, 5.739563, 8.650986], [7.485309, 8.897807, 7.586694], [5.820693, 6.826123, 6.706294], [8.89803, 9.98611, 5.410884], [8.483823, 3.077351, 15.091196], [9.869901, 1.067171, 16.379159], [9.869257, 4.200865, 17.282516], [8.267049, 2.125999, 18.386278], [6.598331, 0.023064, 19.419847], [9.885179, 3.116768, 1.044784], [8.255393, 1.084827, 2.152457], [8.323399, 4.162786, 3.075862], [9.802531, 2.10623, 4.284369], [7.5644, 0.518023, 13.97852], [0.83606, 3.645705, 12.671592], [9.090497, 1.545946, 11.823421], [9.193105, 4.659903, 10.64808], [7.45628, 2.627154, 9.680264], [9.092984, 0.50454, 8.676612], [9.085949, 3.715962, 7.542416], [7.491623, 1.572978, 6.668035], [0.721556, 4.724437, 5.401696], [0.354157, 8.258266, 15.074737], [1.652229, 6.252955, 16.409428], [1.63981, 9.416383, 17.289225], [-0.016461, 7.350404, 18.364469], [8.256872, 5.23921, 19.398021], [1.637471, 8.340488, 1.064335], [9.882959, 6.309635, 2.158654], [0.014919, 9.417297, 3.030507], [1.382057, 7.4187, 4.337351], [9.584857, 5.570311, 14.125037], [2.485315, 8.882751, 12.724652], [0.844097, 6.809265, 11.823627], [0.853808, 9.969096, 10.740107], [9.180118, 7.880268, 9.608368], [0.846787, 5.729058, 8.635553], [0.860542, 8.900046, 7.544849], [9.147862, 6.770755, 6.619195], [2.141657, 10.07162, 5.371482]]}}, {"cell": "clean Σ5(210) tilt boundary", "k_mesh": [3, 5, 2], "energy_eV": -835308.8032134116, "stress_GPa": [[0.7953, 0.0157, -0.1755], [0.0157, 1.0416, 0.3076], [-0.1755, 0.3076, 0.9779]], "total_site_moment_bohr_magnetons": 0.0, "start_made_by": "relaxation in the learned potential PET-OMat", "start_angstrom": {"symbols": ["Ta", "Ta", "Ta", "Ta", "Ta", "Ta", "Ta", "Ta", "Ta", "Ta", "Ta", "Ta", "Ta", "Ta", "Ta", "Ta", "Ta", "Ta", "Ta", "Ta", "Ta", "Ta", "Ta", "Ta", "Ta", "Ta", "Ta", "Ta", "Ta", "Ta", "Ta", "Ta", "Ta", "Ta", "Ta", "Ta", "Ta", "Ta", "Ta", "Ta", "Ta", "Ta", "Ta", "Ta", "Ta", "Ta", "Ta", "Ta", "Ta", "Ta", "Ta", "Ta", "Ta", "Ta", "Ta", "Ta", "Ta", "Ta", "Ta", "Ta", "Ta", "Ta", "Ta", "Ta", "Ta", "Ta", "Ta", "Ta", "Ta", "Ta", "Ta", "Ta", "Ta", "Ta", "Ta", "Ta", "Ta", "Ta", "Ta", "Ta", "Ta", "Ta", "Ta", "Ta"], "cell": [[9.9156, 0.0, 0.0], [0.0, 7.390652, -0.0], [-0.110173, -1.354953, 21.16825]], "positions": [[2.331821, 5.720113, 16.46456], [0.707757, 3.437848, 17.27122], [2.367544, 1.198331, 17.72173], [0.707716, -0.966713, 18.577754], [2.358245, 4.180233, 19.387665], [0.709623, 1.94522, 20.054784], [2.362654, -0.242961, 20.779695], [0.817582, 6.259807, 0.418793], [2.470614, 4.071626, 1.143704], [0.821991, 1.836613, 1.810823], [2.47252, 6.983559, 2.620734], [0.812692, 4.818515, 3.476759], [2.47248, 2.578999, 3.927269], [0.848415, 0.296733, 4.733928], [2.388651, 2.924441, 15.149951], [0.732901, 0.554519, 15.19056], [2.448808, 5.698879, 13.828199], [0.764346, 3.420771, 13.027837], [2.407358, 1.151519, 12.613244], [0.765947, 6.351472, 11.695096], [2.420421, 4.150055, 10.894097], [0.759815, 1.866792, 10.304392], [2.41429, -0.334626, 9.503392], [0.772878, 4.865328, 8.585244], [2.41589, 2.596075, 8.170651], [0.731429, 0.317967, 7.370289], [2.447335, 5.462327, 6.007928], [0.791585, 3.092405, 6.048538], [5.637021, 5.720113, 16.46456], [4.012957, 3.437848, 17.27122], [5.672744, 1.198331, 17.72173], [4.012916, -0.966713, 18.577754], [5.663445, 4.180233, 19.387665], [4.014823, 1.94522, 20.054784], [5.667854, -0.242961, 20.779695], [4.122782, 6.259807, 0.418793], [5.775814, 4.071626, 1.143704], [4.127191, 1.836613, 1.810823], [5.77772, 6.983559, 2.620734], [4.117892, 4.818515, 3.476759], [5.77768, 2.578999, 3.927269], [4.153615, 0.296733, 4.733928], [5.693851, 2.924441, 15.149951], [4.038101, 0.554519, 15.19056], [5.754008, 5.698879, 13.828199], [4.069546, 3.420771, 13.027837], [5.712558, 1.151519, 12.613244], [4.071147, 6.351472, 11.695096], [5.725621, 4.150055, 10.894097], [4.065015, 1.866792, 10.304392], [5.71949, -0.334626, 9.503392], [4.078078, 4.865328, 8.585244], [5.72109, 2.596075, 8.170651], [4.036629, 0.317967, 7.370289], [5.752535, 5.462327, 6.007928], [4.096785, 3.092405, 6.048538], [8.942221, 5.720113, 16.46456], [7.318157, 3.437848, 17.27122], [8.977944, 1.198331, 17.72173], [7.318116, -0.966713, 18.577754], [8.968645, 4.180233, 19.387665], [7.320023, 1.94522, 20.054784], [8.973054, -0.242961, 20.779695], [7.427982, 6.259807, 0.418793], [9.081014, 4.071626, 1.143704], [7.432391, 1.836613, 1.810823], [9.08292, 6.983559, 2.620734], [7.423092, 4.818515, 3.476759], [9.08288, 2.578999, 3.927269], [7.458815, 0.296733, 4.733928], [8.999051, 2.924441, 15.149951], [7.343301, 0.554519, 15.19056], [9.059208, 5.698879, 13.828199], [7.374746, 3.420771, 13.027837], [9.017758, 1.151519, 12.613244], [7.376347, 6.351472, 11.695096], [9.030821, 4.150055, 10.894097], [7.370215, 1.866792, 10.304392], [9.02469, -0.334626, 9.503392], [7.383278, 4.865328, 8.585244], [9.02629, 2.596075, 8.170651], [7.341829, 0.317967, 7.370289], [9.057735, 5.462327, 6.007928], [7.401985, 3.092405, 6.048538]]}, "relaxed_by_dft_angstrom": {"symbols": ["Ta", "Ta", "Ta", "Ta", "Ta", "Ta", "Ta", "Ta", "Ta", "Ta", "Ta", "Ta", "Ta", "Ta", "Ta", "Ta", "Ta", "Ta", "Ta", "Ta", "Ta", "Ta", "Ta", "Ta", "Ta", "Ta", "Ta", "Ta", "Ta", "Ta", "Ta", "Ta", "Ta", "Ta", "Ta", "Ta", "Ta", "Ta", "Ta", "Ta", "Ta", "Ta", "Ta", "Ta", "Ta", "Ta", "Ta", "Ta", "Ta", "Ta", "Ta", "Ta", "Ta", "Ta", "Ta", "Ta", "Ta", "Ta", "Ta", "Ta", "Ta", "Ta", "Ta", "Ta", "Ta", "Ta", "Ta", "Ta", "Ta", "Ta", "Ta", "Ta", "Ta", "Ta", "Ta", "Ta", "Ta", "Ta", "Ta", "Ta", "Ta", "Ta", "Ta", "Ta"], "cell": [[9.9156, 0.0, 0.0], [0.0, 7.390652, 0.0], [-0.110173, -1.354953, 21.16825]], "positions": [[2.364726, 5.75536, 16.463257], [0.719216, 3.47511, 17.212908], [2.372584, 1.212873, 17.732911], [0.716067, -0.950375, 18.573926], [2.365039, 4.183487, 19.363281], [0.711628, 1.952813, 20.061091], [2.363083, -0.239271, 20.784407], [0.817154, 6.256117, 0.414081], [2.468608, 4.064034, 1.137398], [0.815198, 1.833359, 1.835207], [2.464169, 6.967221, 2.624562], [0.807653, 4.803973, 3.465577], [2.461021, 2.541736, 3.985581], [0.815511, 0.261486, 4.735232], [2.391079, 2.833322, 15.153283], [0.73687, 0.506057, 15.173899], [2.424393, 5.732761, 13.83112], [0.758031, 3.450797, 13.090516], [2.407962, 1.176406, 12.5863], [0.762352, 6.370511, 11.702015], [2.417459, 4.134384, 10.928939], [0.762777, 1.882463, 10.269549], [2.417885, -0.353665, 9.496474], [0.772275, 4.84044, 8.612188], [2.422205, 2.56605, 8.107973], [0.755844, 0.284086, 7.367368], [2.443366, 5.51079, 6.024589], [0.789157, 3.183525, 6.045205], [5.669926, 5.75536, 16.463257], [4.024416, 3.47511, 17.212908], [5.677784, 1.212873, 17.732911], [4.021267, -0.950375, 18.573926], [5.670239, 4.183487, 19.363281], [4.016828, 1.952813, 20.061091], [5.668283, -0.239271, 20.784407], [4.122354, 6.256117, 0.414081], [5.773808, 4.064034, 1.137398], [4.120398, 1.833359, 1.835207], [5.769369, 6.967221, 2.624562], [4.112853, 4.803973, 3.465577], [5.766221, 2.541736, 3.985581], [4.120711, 0.261486, 4.735232], [5.696279, 2.833322, 15.153283], [4.04207, 0.506057, 15.173899], [5.729593, 5.732761, 13.83112], [4.063231, 3.450797, 13.090516], [5.713162, 1.176406, 12.5863], [4.067552, 6.370511, 11.702015], [5.722659, 4.134384, 10.928939], [4.067977, 1.882463, 10.269549], [5.723085, -0.353665, 9.496474], [4.077475, 4.84044, 8.612188], [5.727405, 2.56605, 8.107973], [4.061044, 0.284086, 7.367368], [5.748566, 5.51079, 6.024589], [4.094357, 3.183525, 6.045205], [8.975126, 5.75536, 16.463257], [7.329616, 3.47511, 17.212908], [8.982984, 1.212873, 17.732911], [7.326467, -0.950375, 18.573926], [8.975439, 4.183487, 19.363281], [7.322028, 1.952813, 20.061091], [8.973483, -0.239271, 20.784407], [7.427554, 6.256117, 0.414081], [9.079008, 4.064034, 1.137398], [7.425598, 1.833359, 1.835207], [9.074569, 6.967221, 2.624562], [7.418053, 4.803973, 3.465577], [9.071421, 2.541736, 3.985581], [7.425911, 0.261486, 4.735232], [9.001479, 2.833322, 15.153283], [7.34727, 0.506057, 15.173899], [9.034793, 5.732761, 13.83112], [7.368431, 3.450797, 13.090516], [9.018362, 1.176406, 12.5863], [7.372752, 6.370511, 11.702015], [9.027859, 4.134384, 10.928939], [7.373177, 1.882463, 10.269549], [9.028285, -0.353665, 9.496474], [7.382675, 4.84044, 8.612188], [9.032605, 2.56605, 8.107973], [7.366244, 0.284086, 7.367368], [9.053766, 5.51079, 6.024589], [7.399557, 3.183525, 6.045205]]}}, {"cell": "Σ5(210) tilt boundary with one Bi", "site": "in place of one Ta, 0.0 Å from site 3, with like sites only 2.63 Å apart, 12 neighbours at 2.78–3.37 Å and the next at 4.24", "energy_from_the_grain_eV": -0.444, "k_mesh": [3, 5, 2], "energy_eV": -837775.3379336061, "stress_GPa": [[-0.0917, 0.0018, -0.188], [0.0018, 0.4169, 0.2686], [-0.188, 0.2686, -0.1195]], "total_site_moment_bohr_magnetons": 0.0, "start_made_by": "relaxation in the learned potential PET-OMat", "start_angstrom": {"symbols": ["Ta", "Ta", "Ta", "Ta", "Ta", "Ta", "Ta", "Ta", "Ta", "Ta", "Ta", "Ta", "Ta", "Ta", "Ta", "Ta", "Ta", "Ta", "Ta", "Ta", "Ta", "Ta", "Ta", "Ta", "Ta", "Ta", "Ta", "Ta", "Ta", "Ta", "Ta", "Ta", "Ta", "Ta", "Ta", "Ta", "Ta", "Ta", "Ta", "Ta", "Ta", "Ta", "Ta", "Ta", "Ta", "Ta", "Ta", "Ta", "Ta", "Ta", "Ta", "Ta", "Ta", "Ta", "Ta", "Ta", "Ta", "Ta", "Ta", "Ta", "Ta", "Ta", "Ta", "Ta", "Ta", "Ta", "Ta", "Ta", "Ta", "Bi", "Ta", "Ta", "Ta", "Ta", "Ta", "Ta", "Ta", "Ta", "Ta", "Ta", "Ta", "Ta", "Ta", "Ta"], "cell": [[9.9156, 0.0, 0.0], [0.0, 7.390652, 0.0], [-0.110173, -1.354953, 21.16825]], "positions": [[2.360366, 5.756876, 16.459909], [0.717577, 3.479204, 17.204629], [2.371378, 1.221502, 17.728884], [0.711441, -0.935015, 18.556959], [2.361993, 4.193335, 19.34843], [0.706356, 1.965041, 20.04968], [2.3595, -0.218284, 20.76022], [0.826356, 6.263138, 0.367651], [2.465775, 4.078582, 1.125041], [0.815994, 1.857913, 1.809592], [2.458345, 6.996448, 2.586174], [0.801441, 4.84493, 3.465763], [2.457057, 2.564735, 3.969943], [0.858272, 0.262999, 4.728395], [2.393578, 2.824993, 15.157977], [0.740287, 0.499416, 15.190779], [2.437849, 5.727672, 13.841511], [0.767787, 3.443779, 13.10225], [2.41371, 1.165938, 12.602507], [0.770486, 6.360194, 11.716038], [2.425393, 4.117571, 10.949879], [0.775898, 1.869039, 10.290309], [2.428773, -0.366789, 9.516228], [0.781229, 4.814694, 8.638624], [2.43414, 2.557914, 8.109733], [0.805413, 0.274556, 7.396938], [2.445352, 5.479737, 6.108839], [0.778143, 3.151174, 6.037274], [5.66432, 5.755338, 16.459879], [4.023084, 3.478613, 17.204483], [5.677221, 1.220324, 17.72979], [4.020372, -0.93551, 18.557002], [5.669103, 4.190141, 19.34074], [4.01702, 1.965395, 20.04935], [5.664238, -0.232896, 20.768701], [4.106352, 6.262944, 0.366927], [5.76951, 4.084437, 1.143422], [4.109481, 1.857926, 1.808009], [5.726879, 6.981523, 2.510387], [4.115322, 4.843398, 3.466051], [5.746048, 2.561482, 3.946619], [4.06496, 0.250969, 4.720375], [5.699836, 2.821295, 15.157585], [4.043872, 0.498952, 15.188488], [5.742954, 5.723637, 13.842772], [4.069593, 3.444181, 13.104408], [5.715494, 1.1659, 12.612079], [4.075148, 6.360558, 11.718923], [5.731603, 4.117922, 10.958939], [4.072161, 1.870732, 10.293884], [5.718546, -0.367799, 9.544191], [4.077686, 4.815326, 8.642301], [5.732671, 2.570988, 8.136164], [4.073972, 0.278682, 7.38997], [5.686175, 5.464967, 6.214283], [4.114046, 3.142502, 6.037767], [8.970926, 5.755734, 16.459533], [7.328176, 3.477729, 17.206307], [8.981405, 1.220672, 17.729829], [7.323826, -0.938672, 18.556118], [8.97071, 4.190244, 19.340619], [7.319738, 1.965093, 20.045483], [8.970998, -0.23353, 20.768996], [7.426009, 6.264504, 0.379685], [9.078412, 4.084765, 1.144718], [7.420645, 1.869002, 1.777432], [9.111601, 6.980242, 2.513496], [7.417689, 4.794036, 3.430701], [9.080796, 2.56163, 3.947074], [7.407581, 0.195251, 4.757184], [9.005014, 2.82243, 15.157105], [7.350396, 0.495919, 15.187877], [9.052313, 5.724758, 13.841314], [7.377066, 3.438421, 13.103456], [9.029285, 1.165312, 12.611453], [7.381647, 6.361282, 11.731855], [9.035576, 4.118658, 10.95662], [7.383509, 1.863814, 10.302056], [9.046199, -0.366509, 9.534522], [7.390251, 4.856839, 8.652728], [9.051148, 2.562382, 8.13024], [7.378004, 0.372966, 7.532587], [9.109812, 5.461582, 6.208093], [7.403153, 3.26546, 6.077684]]}, "relaxed_by_dft_angstrom": {"symbols": ["Ta", "Ta", "Ta", "Ta", "Ta", "Ta", "Ta", "Ta", "Ta", "Ta", "Ta", "Ta", "Ta", "Ta", "Ta", "Ta", "Ta", "Ta", "Ta", "Ta", "Ta", "Ta", "Ta", "Ta", "Ta", "Ta", "Ta", "Ta", "Ta", "Ta", "Ta", "Ta", "Ta", "Ta", "Ta", "Ta", "Ta", "Ta", "Ta", "Ta", "Ta", "Ta", "Ta", "Ta", "Ta", "Ta", "Ta", "Ta", "Ta", "Ta", "Ta", "Ta", "Ta", "Ta", "Ta", "Ta", "Ta", "Ta", "Ta", "Ta", "Ta", "Ta", "Ta", "Ta", "Ta", "Ta", "Ta", "Ta", "Ta", "Bi", "Ta", "Ta", "Ta", "Ta", "Ta", "Ta", "Ta", "Ta", "Ta", "Ta", "Ta", "Ta", "Ta", "Ta"], "cell": [[9.9156, 0.0, 0.0], [0.0, 7.390652, 0.0], [-0.110173, -1.354953, 21.16825]], "positions": [[2.370288, 5.754997, 16.471607], [0.722078, 3.473618, 17.207105], [2.375857, 1.212619, 17.723294], [0.717685, -0.951783, 18.573695], [2.368195, 4.172256, 19.357339], [0.707026, 1.946399, 20.052602], [2.365961, -0.231852, 20.769775], [0.842544, 6.246375, 0.374912], [2.470907, 4.064403, 1.130823], [0.823817, 1.837684, 1.81558], [2.466909, 6.985346, 2.625113], [0.813992, 4.848193, 3.459126], [2.464463, 2.586422, 3.959003], [0.879432, 0.29973, 4.766034], [2.392718, 2.827092, 15.157888], [0.740356, 0.500484, 15.161073], [2.416732, 5.709399, 13.854045], [0.756544, 3.439202, 13.103007], [2.40906, 1.172749, 12.594449], [0.758141, 6.375648, 11.739694], [2.416382, 4.140767, 10.948003], [0.766608, 1.891424, 10.285832], [2.419464, -0.346965, 9.549566], [0.779814, 4.832127, 8.629293], [2.426811, 2.559642, 8.112472], [0.774264, 0.267355, 7.421551], [2.445468, 5.471005, 6.03103], [0.7776, 3.126433, 6.032907], [5.672746, 5.752381, 16.470809], [4.02983, 3.472617, 17.207271], [5.682231, 1.208422, 17.72373], [4.026575, -0.951766, 18.572226], [5.677404, 4.176515, 19.350115], [4.027562, 1.946593, 20.051773], [5.665582, -0.248118, 20.778023], [4.102183, 6.246363, 0.372356], [5.777414, 4.055082, 1.136062], [4.117336, 1.838582, 1.813909], [5.711457, 6.945969, 2.517725], [4.113211, 4.846029, 3.459369], [5.746714, 2.566979, 3.937464], [4.07347, 0.292745, 4.76155], [5.703078, 2.827857, 15.15534], [4.045012, 0.500607, 15.164772], [5.725554, 5.709946, 13.85121], [4.061709, 3.440333, 13.104128], [5.710275, 1.170366, 12.601098], [4.069532, 6.375643, 11.738995], [5.718152, 4.140589, 10.951999], [4.06664, 1.891978, 10.287174], [5.71653, -0.336284, 9.547532], [4.070034, 4.832268, 8.629884], [5.724066, 2.609826, 8.139598], [4.068804, 0.266659, 7.419092], [5.694462, 5.482003, 6.188696], [4.113663, 3.122367, 6.032451], [8.981854, 5.754642, 16.472326], [7.334028, 3.472637, 17.212059], [8.985687, 1.208725, 17.723681], [7.329505, -0.954936, 18.574883], [8.97539, 4.176649, 19.35054], [7.325393, 1.95138, 20.04016], [8.982495, -0.247686, 20.779019], [7.431855, 6.237768, 0.387284], [9.082367, 4.054275, 1.137576], [7.428114, 1.821646, 1.791899], [9.138806, 6.945954, 2.523102], [7.421033, 4.783787, 3.430027], [9.095735, 2.565848, 3.938595], [7.425291, 0.222801, 4.710708], [8.998746, 2.828423, 15.15518], [7.3506, 0.497594, 15.16264], [9.025071, 5.708824, 13.852281], [7.367632, 3.433961, 13.094003], [9.023502, 1.169828, 12.60022], [7.37228, 6.375547, 11.736142], [9.031748, 4.141376, 10.951257], [7.376378, 1.89129, 10.283494], [9.035835, -0.335491, 9.541316], [7.385062, 4.889498, 8.638994], [9.043608, 2.604376, 8.136449], [7.361966, 0.401288, 7.48025], [9.105225, 5.483128, 6.182749], [7.403898, 3.296776, 6.060414]]}}, {"cell": "Σ5(210) tilt boundary with one Bi", "site": "in place of one Ta, 0.1 Å from site 3, with like sites only 2.63 Å apart, 12 neighbours at 2.77–3.36 Å and the next at 4.24", "energy_from_the_grain_eV": -0.397, "k_mesh": [3, 5, 2], "energy_eV": -837775.2893982955, "stress_GPa": [[-0.0483, -0.002, -0.1904], [-0.002, 0.3811, 0.3205], [-0.1904, 0.3205, -0.1331]], "total_site_moment_bohr_magnetons": 0.0, "start_made_by": "relaxation in the learned potential PET-OMat", "start_angstrom": {"symbols": ["Ta", "Ta", "Ta", "Ta", "Ta", "Ta", "Ta", "Ta", "Ta", "Ta", "Ta", "Ta", "Ta", "Ta", "Ta", "Ta", "Ta", "Ta", "Ta", "Ta", "Ta", "Ta", "Ta", "Ta", "Ta", "Bi", "Ta", "Ta", "Ta", "Ta", "Ta", "Ta", "Ta", "Ta", "Ta", "Ta", "Ta", "Ta", "Ta", "Ta", "Ta", "Ta", "Ta", "Ta", "Ta", "Ta", "Ta", "Ta", "Ta", "Ta", "Ta", "Ta", "Ta", "Ta", "Ta", "Ta", "Ta", "Ta", "Ta", "Ta", "Ta", "Ta", "Ta", "Ta", "Ta", "Ta", "Ta", "Ta", "Ta", "Ta", "Ta", "Ta", "Ta", "Ta", "Ta", "Ta", "Ta", "Ta", "Ta", "Ta", "Ta", "Ta", "Ta", "Ta"], "cell": [[9.9156, 0.0, 0.0], [0.0, 7.390652, 0.0], [-0.110173, -1.354953, 21.16825]], "positions": [[2.367169, 5.748564, 16.482363], [0.720402, 3.467366, 17.215626], [2.375263, 1.206754, 17.736467], [0.716451, -0.953523, 18.572367], [2.365029, 4.174615, 19.360299], [0.711597, 1.945328, 20.058072], [2.365211, -0.241656, 20.769243], [0.815736, 6.248083, 0.390496], [2.469098, 4.056695, 1.121432], [0.813453, 1.824962, 1.813248], [2.482782, 6.961319, 2.569427], [0.806824, 4.827141, 3.448933], [2.464638, 2.546075, 3.966081], [0.827326, 0.334048, 4.568813], [2.397517, 2.81863, 15.171406], [0.741304, 0.496934, 15.181092], [2.422186, 5.724522, 13.871534], [0.762053, 3.458288, 13.120894], [2.412784, 1.182776, 12.609138], [0.764577, 6.387135, 11.753641], [2.423181, 4.162717, 10.942811], [0.768974, 1.923527, 10.344558], [2.458337, -0.340049, 9.608242], [0.775482, 4.82412, 8.668187], [2.443452, 2.585288, 8.156435], [0.776504, 0.215861, 7.343722], [2.504756, 5.468457, 5.903975], [0.787933, 3.26205, 6.026035], [5.671553, 5.750035, 16.47939], [4.027001, 3.468995, 17.219789], [5.679979, 1.204689, 17.733236], [4.02354, -0.956461, 18.578296], [5.671079, 4.175106, 19.36325], [4.021018, 1.946793, 20.056929], [5.66892, -0.243997, 20.78185], [4.124565, 6.249831, 0.403645], [5.775705, 4.05568, 1.13403], [4.125324, 1.831842, 1.822803], [5.768523, 6.962989, 2.610638], [4.120209, 4.789124, 3.458565], [5.765001, 2.53478, 3.995782], [4.119465, 0.25732, 4.721507], [5.698943, 2.823452, 15.170001], [4.048204, 0.49263, 15.154453], [5.733122, 5.725548, 13.857882], [4.064848, 3.456977, 13.113917], [5.718871, 1.199729, 12.607143], [4.078722, 6.391364, 11.772219], [5.726748, 4.16202, 10.957279], [4.079339, 1.913346, 10.305501], [5.72866, -0.323547, 9.548246], [4.078193, 4.878047, 8.629925], [5.732342, 2.590281, 8.131735], [4.111013, 0.275087, 7.394688], [5.749231, 5.484919, 5.9877], [4.077053, 3.149302, 6.064461], [8.973574, 5.749912, 16.483134], [7.329836, 3.468931, 17.21984], [8.983541, 1.206877, 17.736371], [7.325482, -0.956871, 18.580399], [8.975637, 4.174562, 19.361228], [7.320475, 1.946514, 20.058645], [8.971444, -0.242988, 20.771041], [7.427798, 6.249718, 0.40625], [9.078771, 4.057786, 1.125124], [7.422109, 1.829352, 1.827623], [9.063639, 6.963714, 2.585828], [7.417186, 4.78876, 3.462605], [9.063888, 2.533217, 3.972575], [7.39176, 0.254226, 4.717251], [8.999519, 2.820433, 15.171037], [7.353008, 0.495344, 15.150472], [9.04447, 5.724993, 13.871547], [7.37508, 3.456875, 13.113015], [9.022532, 1.183454, 12.60777], [7.371425, 6.392131, 11.769666], [9.029724, 4.162824, 10.941362], [7.373317, 1.91284, 10.301948], [8.996646, -0.34084, 9.601943], [7.38855, 4.881875, 8.630652], [9.026659, 2.58463, 8.160201], [7.316813, 0.289014, 7.387197], [9.009173, 5.464538, 5.907604], [7.420176, 3.159504, 6.066709]]}, "relaxed_by_dft_angstrom": {"symbols": ["Ta", "Ta", "Ta", "Ta", "Ta", "Ta", "Ta", "Ta", "Ta", "Ta", "Ta", "Ta", "Ta", "Ta", "Ta", "Ta", "Ta", "Ta", "Ta", "Ta", "Ta", "Ta", "Ta", "Ta", "Ta", "Bi", "Ta", "Ta", "Ta", "Ta", "Ta", "Ta", "Ta", "Ta", "Ta", "Ta", "Ta", "Ta", "Ta", "Ta", "Ta", "Ta", "Ta", "Ta", "Ta", "Ta", "Ta", "Ta", "Ta", "Ta", "Ta", "Ta", "Ta", "Ta", "Ta", "Ta", "Ta", "Ta", "Ta", "Ta", "Ta", "Ta", "Ta", "Ta", "Ta", "Ta", "Ta", "Ta", "Ta", "Ta", "Ta", "Ta", "Ta", "Ta", "Ta", "Ta", "Ta", "Ta", "Ta", "Ta", "Ta", "Ta", "Ta", "Ta"], "cell": [[9.9156, 0.0, 0.0], [0.0, 7.390652, 0.0], [-0.110173, -1.354953, 21.16825]], "positions": [[2.370774, 5.756565, 16.490276], [0.724734, 3.477608, 17.207497], [2.375701, 1.216235, 17.736388], [0.720365, -0.946198, 18.582222], [2.367124, 4.182636, 19.359441], [0.714793, 1.958971, 20.059628], [2.368643, -0.226458, 20.776144], [0.820848, 6.269596, 0.395153], [2.475061, 4.079349, 1.127847], [0.817182, 1.852838, 1.82372], [2.47665, 6.994947, 2.586546], [0.808396, 4.856971, 3.45265], [2.471526, 2.589297, 3.961757], [0.833642, 0.375579, 4.632864], [2.398828, 2.808944, 15.168611], [0.740773, 0.489234, 15.157262], [2.416719, 5.692866, 13.87296], [0.756161, 3.421104, 13.123558], [2.413851, 1.150276, 12.593601], [0.760487, 6.341362, 11.749134], [2.416739, 4.120586, 10.954584], [0.765087, 1.863264, 10.324487], [2.473184, -0.385564, 9.606209], [0.772415, 4.811693, 8.664598], [2.44705, 2.590421, 8.161944], [0.765497, 0.242246, 7.398773], [2.492922, 5.476844, 5.900187], [0.788479, 3.27827, 6.03708], [5.676448, 5.765268, 16.484267], [4.029771, 3.480132, 17.216292], [5.682352, 1.217343, 17.732239], [4.027942, -0.946322, 18.582471], [5.675017, 4.185077, 19.361446], [4.022674, 1.961617, 20.055471], [5.672426, -0.225634, 20.781795], [4.121167, 6.270542, 0.398265], [5.77799, 4.079267, 1.136485], [4.12667, 1.849853, 1.82392], [5.773496, 6.978766, 2.590601], [4.121354, 4.808316, 3.466543], [5.766735, 2.549855, 3.991302], [4.128801, 0.258795, 4.699281], [5.698007, 2.827056, 15.16428], [4.047051, 0.490614, 15.150572], [5.720926, 5.694401, 13.858794], [4.056839, 3.418285, 13.106446], [5.714922, 1.163905, 12.596989], [4.078171, 6.353722, 11.761062], [5.721737, 4.132061, 10.955955], [4.075095, 1.879696, 10.295448], [5.725161, -0.345392, 9.516892], [4.07944, 4.874253, 8.640174], [5.728876, 2.596987, 8.137942], [4.111781, 0.306342, 7.358286], [5.749184, 5.481231, 6.052404], [4.079623, 3.134592, 6.070864], [8.983626, 5.756953, 16.489966], [7.334659, 3.480651, 17.215179], [8.988183, 1.216318, 17.736185], [7.328504, -0.946434, 18.582469], [8.98156, 4.182702, 19.359019], [7.325256, 1.961477, 20.056136], [8.975622, -0.227458, 20.776641], [7.43632, 6.270257, 0.397956], [9.078479, 4.080349, 1.129351], [7.427461, 1.849444, 1.825435], [9.072128, 6.997094, 2.594078], [7.416812, 4.807802, 3.467226], [9.063293, 2.581913, 3.965016], [7.411384, 0.258058, 4.698656], [8.998201, 2.808486, 15.16843], [7.350123, 0.490979, 15.149946], [9.024569, 5.692982, 13.872162], [7.371372, 3.418471, 13.10629], [9.014346, 1.150922, 12.593362], [7.359904, 6.353687, 11.759503], [9.025469, 4.120324, 10.953525], [7.369154, 1.879583, 10.294685], [8.975674, -0.385449, 9.602777], [7.37877, 4.875867, 8.640458], [9.01289, 2.590023, 8.162003], [7.325078, 0.31206, 7.355602], [9.011783, 5.478226, 5.903693], [7.415517, 3.137839, 6.071079]]}}, {"cell": "Σ5(210) tilt boundary with one Bi", "site": "in place of one Ta, 0.0 Å from site 2, 12 neighbours at 2.83–3.28 Å and the next at 4.46", "energy_from_the_grain_eV": -0.251, "k_mesh": [3, 5, 2], "energy_eV": -837775.1498092733, "stress_GPa": [[0.0175, 0.0028, -0.2071], [0.0028, 0.2422, 0.2833], [-0.2071, 0.2833, 0.0032]], "total_site_moment_bohr_magnetons": 0.0, "start_made_by": "relaxation in the learned potential PET-OMat", "start_angstrom": {"symbols": ["Ta", "Ta", "Ta", "Ta", "Ta", "Ta", "Ta", "Ta", "Ta", "Ta", "Ta", "Ta", "Ta", "Ta", "Ta", "Ta", "Ta", "Ta", "Ta", "Ta", "Ta", "Ta", "Ta", "Ta", "Ta", "Ta", "Ta", "Bi", "Ta", "Ta", "Ta", "Ta", "Ta", "Ta", "Ta", "Ta", "Ta", "Ta", "Ta", "Ta", "Ta", "Ta", "Ta", "Ta", "Ta", "Ta", "Ta", "Ta", "Ta", "Ta", "Ta", "Ta", "Ta", "Ta", "Ta", "Ta", "Ta", "Ta", "Ta", "Ta", "Ta", "Ta", "Ta", "Ta", "Ta", "Ta", "Ta", "Ta", "Ta", "Ta", "Ta", "Ta", "Ta", "Ta", "Ta", "Ta", "Ta", "Ta", "Ta", "Ta", "Ta", "Ta", "Ta", "Ta"], "cell": [[9.9156, 0.0, 0.0], [0.0, 7.390652, 0.0], [-0.110173, -1.354953, 21.16825]], "positions": [[2.346725, 5.748888, 16.463922], [0.712309, 3.472005, 17.215468], [2.366045, 1.209708, 17.736417], [0.705843, -0.954055, 18.571043], [2.352837, 4.183283, 19.35988], [0.700943, 1.953632, 20.055483], [2.34785, -0.242306, 20.766426], [0.804584, 6.255722, 0.409931], [2.455112, 4.059321, 1.136262], [0.798325, 1.830055, 1.814963], [2.446929, 6.972332, 2.624751], [0.79759, 4.835896, 3.395865], [2.488687, 2.534405, 3.915806], [0.776111, 0.248723, 4.718544], [2.398263, 2.824214, 15.165705], [0.741092, 0.4981, 15.191975], [2.453752, 5.727339, 13.841704], [0.777277, 3.440419, 13.109949], [2.41997, 1.157167, 12.617473], [0.782241, 6.351331, 11.703628], [2.436133, 4.106399, 10.946544], [0.785701, 1.852191, 10.300536], [2.437632, -0.378606, 9.4858], [0.786954, 4.847488, 8.699703], [2.48911, 2.544141, 8.189245], [0.80552, 0.265392, 7.373104], [2.540935, 5.703076, 6.069394], [0.795392, 3.329707, 6.049335], [5.652259, 5.747207, 16.464561], [4.017999, 3.471558, 17.21631], [5.671958, 1.209806, 17.736], [4.010492, -0.952036, 18.566834], [5.659082, 4.183175, 19.360471], [4.002541, 1.955906, 20.054693], [5.655636, -0.240609, 20.773473], [4.103156, 6.251518, 0.406672], [5.761204, 4.071098, 1.118923], [4.11828, 1.824309, 1.797115], [5.752839, 6.958765, 2.597854], [4.09938, 4.811498, 3.45316], [5.749753, 2.561345, 3.964515], [4.111876, 0.302023, 4.726901], [5.703268, 2.81961, 15.165789], [4.044935, 0.494299, 15.196754], [5.76194, 5.724222, 13.842122], [4.080775, 3.443894, 13.110317], [5.729188, 1.156205, 12.610473], [4.082502, 6.346516, 11.709697], [5.742912, 4.113845, 10.96136], [4.107652, 1.843847, 10.323299], [5.746558, -0.385396, 9.5169], [4.091234, 4.826055, 8.647437], [5.752539, 2.573927, 8.139458], [4.140989, 0.321617, 7.379269], [5.751104, 5.505691, 6.055516], [4.128219, 3.187592, 6.053508], [8.958044, 5.747636, 16.463302], [7.322493, 3.471597, 17.21639], [8.978073, 1.209425, 17.736365], [7.316863, -0.95201, 18.566474], [8.965402, 4.183195, 19.3598], [7.31469, 1.95581, 20.054429], [8.96398, -0.242355, 20.765891], [7.421135, 6.251761, 0.406463], [9.067371, 4.059804, 1.135788], [7.394275, 1.824246, 1.79634], [9.05944, 6.972612, 2.622692], [7.411463, 4.811009, 3.452762], [9.012639, 2.535021, 3.914318], [7.359857, 0.303979, 4.724642], [9.006452, 2.823445, 15.165392], [7.352312, 0.493549, 15.19777], [9.069405, 5.726224, 13.841245], [7.390286, 3.443472, 13.108811], [9.037604, 1.156654, 12.61666], [7.398197, 6.346231, 11.709016], [9.051001, 4.106207, 10.945356], [7.380889, 1.844337, 10.321385], [9.054228, -0.379418, 9.484348], [7.400525, 4.824815, 8.647221], [9.014859, 2.544268, 8.184539], [7.385898, 0.319526, 7.376229], [8.958591, 5.702881, 6.076417], [7.373287, 3.185861, 6.050188]]}, "relaxed_by_dft_angstrom": {"symbols": ["Ta", "Ta", "Ta", "Ta", "Ta", "Ta", "Ta", "Ta", "Ta", "Ta", "Ta", "Ta", "Ta", "Ta", "Ta", "Ta", "Ta", "Ta", "Ta", "Ta", "Ta", "Ta", "Ta", "Ta", "Ta", "Ta", "Ta", "Bi", "Ta", "Ta", "Ta", "Ta", "Ta", "Ta", "Ta", "Ta", "Ta", "Ta", "Ta", "Ta", "Ta", "Ta", "Ta", "Ta", "Ta", "Ta", "Ta", "Ta", "Ta", "Ta", "Ta", "Ta", "Ta", "Ta", "Ta", "Ta", "Ta", "Ta", "Ta", "Ta", "Ta", "Ta", "Ta", "Ta", "Ta", "Ta", "Ta", "Ta", "Ta", "Ta", "Ta", "Ta", "Ta", "Ta", "Ta", "Ta", "Ta", "Ta", "Ta", "Ta", "Ta", "Ta", "Ta", "Ta"], "cell": [[9.9156, 0.0, 0.0], [0.0, 7.390652, 0.0], [-0.110173, -1.354953, 21.16825]], "positions": [[2.376973, 5.745015, 16.468405], [0.723178, 3.470455, 17.214535], [2.372945, 1.202061, 17.733753], [0.718115, -0.962571, 18.575287], [2.362555, 4.176567, 19.365422], [0.712327, 1.952209, 20.055444], [2.361663, -0.245539, 20.766827], [0.817754, 6.262513, 0.402985], [2.466937, 4.058097, 1.134968], [0.815354, 1.817662, 1.809147], [2.476925, 6.981639, 2.613574], [0.807205, 4.842273, 3.408763], [2.510313, 2.556241, 3.873919], [0.819823, 0.227905, 4.7092], [2.395301, 2.829836, 15.168422], [0.740859, 0.499826, 15.163129], [2.411653, 5.713781, 13.845473], [0.759546, 3.429983, 13.110311], [2.412468, 1.160114, 12.611176], [0.764706, 6.362918, 11.72541], [2.41965, 4.120192, 10.951248], [0.76816, 1.856623, 10.301236], [2.433081, -0.356738, 9.516415], [0.776189, 4.868821, 8.692652], [2.473042, 2.5727, 8.231968], [0.761641, 0.254664, 7.401201], [2.490475, 5.642644, 6.038836], [0.79128, 3.221757, 6.051522], [5.675265, 5.729065, 16.471705], [4.029888, 3.459801, 17.220076], [5.68055, 1.199676, 17.731665], [4.021972, -0.958355, 18.570123], [5.671929, 4.181299, 19.358958], [4.012072, 1.956109, 20.059961], [5.668682, -0.244756, 20.777019], [4.118058, 6.250682, 0.411508], [5.773749, 4.069798, 1.121725], [4.154191, 1.82013, 1.796239], [5.769315, 6.956776, 2.616649], [4.125719, 4.800426, 3.441718], [5.76442, 2.56399, 4.008206], [4.12856, 0.317685, 4.742188], [5.699223, 2.818977, 15.167019], [4.044639, 0.49727, 15.179902], [5.724272, 5.730462, 13.848106], [4.064692, 3.443088, 13.108721], [5.71802, 1.163238, 12.600388], [4.06785, 6.354437, 11.71523], [5.725773, 4.132265, 10.960635], [4.108007, 1.86074, 10.320924], [5.728713, -0.370486, 9.511489], [4.095879, 4.826926, 8.650509], [5.734728, 2.575211, 8.099699], [4.078075, 0.334033, 7.372277], [5.748877, 5.504056, 6.02232], [4.064081, 3.211077, 6.054652], [8.972918, 5.744526, 16.467874], [7.332054, 3.459733, 17.219571], [8.987531, 1.201674, 17.733136], [7.330265, -0.958686, 18.569908], [8.981238, 4.176344, 19.365528], [7.32851, 1.955868, 20.059432], [8.976514, -0.246129, 20.765879], [7.432429, 6.250496, 0.411205], [9.080299, 4.058213, 1.135313], [7.390855, 1.819395, 1.793436], [9.062273, 6.983013, 2.61283], [7.406588, 4.800519, 3.441929], [9.024114, 2.554292, 3.867518], [7.415835, 0.322738, 4.74114], [9.003554, 2.829467, 15.167817], [7.352306, 0.497815, 15.177538], [9.036377, 5.711973, 13.845139], [7.370296, 3.442553, 13.107882], [9.023234, 1.160054, 12.609732], [7.377308, 6.354733, 11.715391], [9.032002, 4.120448, 10.951589], [7.34495, 1.861482, 10.318234], [9.023831, -0.357967, 9.515485], [7.369255, 4.826896, 8.651005], [8.99085, 2.574344, 8.226435], [7.373378, 0.3297, 7.371195], [9.007438, 5.642792, 6.047023], [7.435874, 3.211678, 6.048467]]}}], "run_times": ["r²SCAN equation of state in the DFT code (1 atoms): 13 s on 16 vCPUs (Intel Xeon).", "vibrations with the learned potential PET-OMat (128 atoms): 99 s on 16 vCPUs (AMD EPYC).", "search for sites, and vibrations, with the learned potential PET-OMat, 4 runs (80 to 128 atoms): 83 to 218 s each on 16 vCPUs (AMD EPYC, Intel Xeon).", "r²SCAN relaxation, 14 runs (80 to 128 atoms): 41 to 1,485 s each on 16 vCPUs (AMD EPYC, Intel Xeon).", "search for the boundary's structure with the learned potential PET-OMat, 3 runs (80 to 108 atoms): 35 to 61 s each on 16 vCPUs (AMD EPYC)."]}